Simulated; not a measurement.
{"series": "Added H atoms in amorphous Sn–Zn oxides", "what_changes": "Zn's share of the cations, with the O that keeps every cation fully oxidised, and the cells' size and rate of cooling where the members' names differ in them. Size alone can do as much as a cation, since In-rich cells of 60 metal atoms quenched 2 to 3% denser than those of 72. Films of In, Ga and Zn alone, but for In₂O₃ in its smaller cells, were quenched by another version of the learned potential", "about": "These values are gathered from the members' own records, and the series may have further members that aren't given here. A pair of members is compared in the methods that have both. The methods disagree on it if two put it in opposite orders, each by more than any stated margin, and it's otherwise too close to tell if one is within that margin. Signs are counted likewise. A percentage is null where the mean size is within the margin. Agreement between methods doesn't show that they're right.", "quantities": [{"quantity": "the share of sites that aren't at charge +1 with the Fermi level at the conduction edge, before any hop, in %", "methods_and_checks": ["Plane-wave PAW DFT, in periodic amorphous cells of 52 to 72 metal atoms that a learned potential quenched and r²SCAN relaxed. r²SCAN found the structures, and the hybrids are single points there. DD-PBE0 has 1/ε∞ of exact exchange, and HISS is a double range-separated hybrid. \"HSE06, relaxed\" is no single point, but has each structure converged again in HSE06. At each charge DFT relaxed starting structures about the site, and for a full shell that stayed there a learned potential proposed more. The lowest form at the site was taken, which needn't be the lowest in the cell. Where hops were searched, it then settled, step by step, into any lower minimum that it reaches with its electrons kept, either over less than 0.2 eV or, if that minimum is no hop away, by a way no higher than its lowest hop. Values are for the settled form unless they say otherwise. H was searched throughout one sphere, of radius 3.5 Å about an O, so its forms lie at different places. At +1 it's a hydroxyl. At −1 it was searched as H⁻ on metal, and separately as a hydroxyl beside two electrons that metals trap within 4.2 Å of the H, and a level takes the lower of those in each method unless it says otherwise. That second search mostly began by drawing two metals together as the O between them made way, or by making room for a lone pair on any Sn, Sb or Ge. It had no learned potential, hops or settling, so how fast its form arises is unknown, and charge 0 wasn't started from it. A formation energy has the Fermi level at the conduction edge, counts O from ½O₂ and H from ½H₂ at rest, and has Kumagai and Oba's correction for a charge's images. A level (q/q′) is the Fermi level at which those charges tie. Levels are counted from the same method's conduction edge in the perfect cell, with its atoms at rest, so a negative one is in the gap and a positive one in the band. A site that traps nothing in r²SCAN counts as a donor in the hybrids too, in which no search was made. A random sample of defects was repeated, across some tens of amorphous oxides of In or Sn with various other cations. From each method's conduction edge, 136 levels lay on average 0.53 eV higher in r²SCAN than in the RPA with G₀W₀'s edge, and 0.38 higher in HSE06 (20 and 14% of G₀W₀'s gap). DD-PBE0's and HISS's differed from the RPA's by 2 and 4% of it (root mean squares), though their gaps are 19 and 23% wider. None of those was a one-electron level, or that of a hydroxyl's own search. Shallow forms may ionise in a larger cell. Nothing that this method gives for defects in this film has been checked against measurements. Against six measured amorphous oxides with Sn or Mg, HSE06's gaps were on average 31% too narrow, and HISS's and DD-PBE0's 12 and 15% off (root mean squares). What follows is of the same method in oxides of In, Ga and Zn alone. We found no measured thermodynamic level or formation energy of this defect in an amorphous film, so those and their trends with composition are unchecked. r²SCAN and HSE06 make H a shallow donor in crystalline ZnO, In₂O₃ and β-Ga₂O₃, as H or muonium is observed to be, while DD-PBE0 and HISS put its (+1/−1) level 0.3 eV under β-Ga₂O₃'s conduction edge. In dense amorphous InGaZnO₄ each method makes the lowest H⁺ stabler than the lowest H⁻ up to the conduction edge, in all eight cells, and in HSE06 no neutral atom was stable at any of 58 sites, as measured carriers and muons imply. A hydroxyl beside two trapped electrons, which was searched after that check, is stabler than the cell's lowest H⁺ at the edge in one of them in DD-PBE0 and HISS, and in none in r²SCAN or HSE06. With no bar set, H⁻'s filled level there (at the 50 or so sites where it stood out from the valence band) was on average 27% shallower in HSE06 than a measured state that grows with H but may be OH's, and 3 to 6% deeper in HISS and DD-PBE0. Five of hydrogen's harmonic wavenumbers in crystalline ZnO and In₂O₃ were 5.3% from measured ones in r²SCAN (root mean square, with the stretches' anharmonicity taken out), which just misses our bar of 5%. HSE06's gap of amorphous InGaZnO₄ is 21% under measured ones, and DD-PBE0's and HISS's are 8 to 9% over."], "members": [{"member": "SnO₂, in cells of 156 atoms, cooled at 30 K/ps", "note": "Of 18 sites.", "r²SCAN": 0.0, "HSE06": 0.0, "DD-PBE0": 0.0, "HISS": 0.0}, {"member": "Sn:Zn = 2:1, in cells of 152 atoms, cooled at 30 K/ps", "note": "Of 12 sites.", "r²SCAN": 0.0, "HSE06": 0.0, "DD-PBE0": 8.0, "HISS": 8.0}, {"member": "Sn:Zn = 1:1, in cells of 155 atoms, cooled at 30 K/ps", "note": "Of 18 sites.", "r²SCAN": 0.0, "HSE06": 0.0, "DD-PBE0": 6.0, "HISS": 11.0}, {"member": "Sn:Zn = 1:2, in cells of 154 atoms, cooled at 30 K/ps", "note": "Of 18 sites.", "r²SCAN": 0.0, "HSE06": 0.0, "DD-PBE0": 17.0, "HISS": 17.0}], "agreement": {"margin": 20.0, "all methods": {"on_each_member's_sign": {"agree": 0, "disagree": 0, "too_close_to_tell": 4}, "on_each_pair's_order": {"agree": 0, "disagree": 0, "too_close_to_tell": 6}}, "HSE06 against r²SCAN": {"on_each_member's_sign": {"agree": 0, "disagree": 0, "too_close_to_tell": 4}, "on_each_pair's_order": {"agree": 0, "disagree": 0, "too_close_to_tell": 6}, "mean_difference": 0.0, "mean_absolute_difference_as_percent_of_the_mean_size": null, "mean_absolute_difference_in_changes_between_members_as_percent_of_their_mean_size": null}, "DD-PBE0 against r²SCAN": {"on_each_member's_sign": {"agree": 0, "disagree": 0, "too_close_to_tell": 4}, "on_each_pair's_order": {"agree": 0, "disagree": 0, "too_close_to_tell": 6}, "mean_difference": 7.75, "mean_absolute_difference_as_percent_of_the_mean_size": null, "mean_absolute_difference_in_changes_between_members_as_percent_of_their_mean_size": null}, "HISS against r²SCAN": {"on_each_member's_sign": {"agree": 0, "disagree": 0, "too_close_to_tell": 4}, "on_each_pair's_order": {"agree": 0, "disagree": 0, "too_close_to_tell": 6}, "mean_difference": 9.0, "mean_absolute_difference_as_percent_of_the_mean_size": null, "mean_absolute_difference_in_changes_between_members_as_percent_of_their_mean_size": null}}}, {"quantity": "the mean over sites of the level (+1/−1) from the conduction edge, in eV", "methods_and_checks": ["Plane-wave PAW DFT, in periodic amorphous cells of 52 to 72 metal atoms that a learned potential quenched and r²SCAN relaxed. r²SCAN found the structures, and the hybrids are single points there. DD-PBE0 has 1/ε∞ of exact exchange, and HISS is a double range-separated hybrid. \"HSE06, relaxed\" is no single point, but has each structure converged again in HSE06. At each charge DFT relaxed starting structures about the site, and for a full shell that stayed there a learned potential proposed more. The lowest form at the site was taken, which needn't be the lowest in the cell. Where hops were searched, it then settled, step by step, into any lower minimum that it reaches with its electrons kept, either over less than 0.2 eV or, if that minimum is no hop away, by a way no higher than its lowest hop. Values are for the settled form unless they say otherwise. H was searched throughout one sphere, of radius 3.5 Å about an O, so its forms lie at different places. At +1 it's a hydroxyl. At −1 it was searched as H⁻ on metal, and separately as a hydroxyl beside two electrons that metals trap within 4.2 Å of the H, and a level takes the lower of those in each method unless it says otherwise. That second search mostly began by drawing two metals together as the O between them made way, or by making room for a lone pair on any Sn, Sb or Ge. It had no learned potential, hops or settling, so how fast its form arises is unknown, and charge 0 wasn't started from it. A formation energy has the Fermi level at the conduction edge, counts O from ½O₂ and H from ½H₂ at rest, and has Kumagai and Oba's correction for a charge's images. A level (q/q′) is the Fermi level at which those charges tie. Levels are counted from the same method's conduction edge in the perfect cell, with its atoms at rest, so a negative one is in the gap and a positive one in the band. A site that has no such form, as one that traps nothing, has no value. Two sites of a cell that give the same values, as where they lead to one form, count once. The methods share their sites, so they can agree on a difference that is only the sites' scatter, and the margin is only about one standard error of a difference. A random sample of defects was repeated, across some tens of amorphous oxides of In or Sn with various other cations. From each method's conduction edge, 136 levels lay on average 0.53 eV higher in r²SCAN than in the RPA with G₀W₀'s edge, and 0.38 higher in HSE06 (20 and 14% of G₀W₀'s gap). DD-PBE0's and HISS's differed from the RPA's by 2 and 4% of it (root mean squares), though their gaps are 19 and 23% wider. None of those was a one-electron level, or that of a hydroxyl's own search. Shallow forms may ionise in a larger cell. Nothing that this method gives for defects in this film has been checked against measurements. Against six measured amorphous oxides with Sn or Mg, HSE06's gaps were on average 31% too narrow, and HISS's and DD-PBE0's 12 and 15% off (root mean squares). What follows is of the same method in oxides of In, Ga and Zn alone. We found no measured thermodynamic level or formation energy of this defect in an amorphous film, so those and their trends with composition are unchecked. r²SCAN and HSE06 make H a shallow donor in crystalline ZnO, In₂O₃ and β-Ga₂O₃, as H or muonium is observed to be, while DD-PBE0 and HISS put its (+1/−1) level 0.3 eV under β-Ga₂O₃'s conduction edge. In dense amorphous InGaZnO₄ each method makes the lowest H⁺ stabler than the lowest H⁻ up to the conduction edge, in all eight cells, and in HSE06 no neutral atom was stable at any of 58 sites, as measured carriers and muons imply. A hydroxyl beside two trapped electrons, which was searched after that check, is stabler than the cell's lowest H⁺ at the edge in one of them in DD-PBE0 and HISS, and in none in r²SCAN or HSE06. With no bar set, H⁻'s filled level there (at the 50 or so sites where it stood out from the valence band) was on average 27% shallower in HSE06 than a measured state that grows with H but may be OH's, and 3 to 6% deeper in HISS and DD-PBE0. Five of hydrogen's harmonic wavenumbers in crystalline ZnO and In₂O₃ were 5.3% from measured ones in r²SCAN (root mean square, with the stretches' anharmonicity taken out), which just misses our bar of 5%. HSE06's gap of amorphous InGaZnO₄ is 21% under measured ones, and DD-PBE0's and HISS's are 8 to 9% over."], "members": [{"member": "SnO₂, in cells of 156 atoms, cooled at 30 K/ps", "note": "Over 16 of 18 sites, with a standard error of about 0.06. At 7 of those 16 sites it rests on a form that is shallow in r²SCAN, with a filled level over the conduction edge or within 0.3 eV of it, and half or more of such forms ionised in a larger cell of an In–Ga–Zn oxide.", "r²SCAN": 0.98, "HSE06": 0.87, "DD-PBE0": 0.53, "HISS": 0.59, "HSE06, relaxed": 0.8}, {"member": "Sn:Zn = 2:1, in cells of 152 atoms, cooled at 30 K/ps", "note": "Over 12 of 12 sites, with a standard error of about 0.10. At 6 of those 12 sites it rests on a form that is shallow in r²SCAN, with a filled level over the conduction edge or within 0.3 eV of it, and half or more of such forms ionised in a larger cell of an In–Ga–Zn oxide.", "r²SCAN": 0.88, "HSE06": 0.73, "DD-PBE0": 0.39, "HISS": 0.43}, {"member": "Sn:Zn = 1:1, in cells of 155 atoms, cooled at 30 K/ps", "note": "Over 16 of 18 sites, with a standard error of about 0.06. At 7 of those 16 sites it rests on a form that is shallow in r²SCAN, with a filled level over the conduction edge or within 0.3 eV of it, and half or more of such forms ionised in a larger cell of an In–Ga–Zn oxide.", "r²SCAN": 0.83, "HSE06": 0.66, "DD-PBE0": 0.31, "HISS": 0.35, "HSE06, relaxed": 0.61}, {"member": "Sn:Zn = 1:2, in cells of 154 atoms, cooled at 30 K/ps", "note": "Over 15 of 18 sites, with a standard error of about 0.06. At 7 of those 15 sites it rests on a form that is shallow in r²SCAN, with a filled level over the conduction edge or within 0.3 eV of it, and half or more of such forms ionised in a larger cell of an In–Ga–Zn oxide.", "r²SCAN": 0.73, "HSE06": 0.55, "DD-PBE0": 0.18, "HISS": 0.25, "HSE06, relaxed": 0.5}], "agreement": {"margin": 0.13, "all methods": {"on_each_member's_sign": {"agree": 4, "disagree": 0}, "on_each_pair's_order": {"agree": 3, "disagree": 0, "too_close_to_tell": 3}}, "HSE06 against r²SCAN": {"on_each_member's_sign": {"agree": 4, "disagree": 0}, "on_each_pair's_order": {"agree": 3, "disagree": 0, "too_close_to_tell": 3}, "mean_difference": -0.152, "mean_absolute_difference_as_percent_of_the_mean_size": 17.8, "mean_absolute_difference_in_changes_between_members_as_percent_of_their_mean_size": 28.7}, "DD-PBE0 against r²SCAN": {"on_each_member's_sign": {"agree": 4, "disagree": 0}, "on_each_pair's_order": {"agree": 3, "disagree": 0, "too_close_to_tell": 3}, "mean_difference": -0.502, "mean_absolute_difference_as_percent_of_the_mean_size": 58.8, "mean_absolute_difference_in_changes_between_members_as_percent_of_their_mean_size": 41.3}, "HISS against r²SCAN": {"on_each_member's_sign": {"agree": 4, "disagree": 0}, "on_each_pair's_order": {"agree": 3, "disagree": 0, "too_close_to_tell": 3}, "mean_difference": -0.45, "mean_absolute_difference_as_percent_of_the_mean_size": 52.6, "mean_absolute_difference_in_changes_between_members_as_percent_of_their_mean_size": 37.5}, "HSE06, relaxed against r²SCAN": {"on_each_member's_sign": {"agree": 3, "disagree": 0}, "on_each_pair's_order": {"agree": 2, "disagree": 0, "too_close_to_tell": 1}, "mean_difference": -0.21, "mean_absolute_difference_as_percent_of_the_mean_size": 24.8, "mean_absolute_difference_in_changes_between_members_as_percent_of_their_mean_size": 20.0}}}, {"quantity": "the mean over sites of the level (+1/−1) from the conduction edge once each charge has made the most downhill of its lowest few hops, if any, in eV", "methods_and_checks": ["Plane-wave PAW DFT, in periodic amorphous cells of 52 to 72 metal atoms that a learned potential quenched and r²SCAN relaxed. r²SCAN found the structures, and the hybrids are single points there. DD-PBE0 has 1/ε∞ of exact exchange, and HISS is a double range-separated hybrid. \"HSE06, relaxed\" is no single point, but has each structure converged again in HSE06. At each charge DFT relaxed starting structures about the site, and for a full shell that stayed there a learned potential proposed more. The lowest form at the site was taken, which needn't be the lowest in the cell. Where hops were searched, it then settled, step by step, into any lower minimum that it reaches with its electrons kept, either over less than 0.2 eV or, if that minimum is no hop away, by a way no higher than its lowest hop. Values are for the settled form unless they say otherwise. H was searched throughout one sphere, of radius 3.5 Å about an O, so its forms lie at different places. At +1 it's a hydroxyl. At −1 it was searched as H⁻ on metal, and separately as a hydroxyl beside two electrons that metals trap within 4.2 Å of the H, and a level takes the lower of those in each method unless it says otherwise. That second search mostly began by drawing two metals together as the O between them made way, or by making room for a lone pair on any Sn, Sb or Ge. It had no learned potential, hops or settling, so how fast its form arises is unknown, and charge 0 wasn't started from it. A formation energy has the Fermi level at the conduction edge, counts O from ½O₂ and H from ½H₂ at rest, and has Kumagai and Oba's correction for a charge's images. A level (q/q′) is the Fermi level at which those charges tie. Levels are counted from the same method's conduction edge in the perfect cell, with its atoms at rest, so a negative one is in the gap and a positive one in the band. A site that has no such form, as one that traps nothing, has no value. Two sites of a cell that give the same values, as where they lead to one form, count once. The methods share their sites, so they can agree on a difference that is only the sites' scatter, and the margin is only about one standard error of a difference. A random sample of defects was repeated, across some tens of amorphous oxides of In or Sn with various other cations. From each method's conduction edge, 136 levels lay on average 0.53 eV higher in r²SCAN than in the RPA with G₀W₀'s edge, and 0.38 higher in HSE06 (20 and 14% of G₀W₀'s gap). DD-PBE0's and HISS's differed from the RPA's by 2 and 4% of it (root mean squares), though their gaps are 19 and 23% wider. None of those was a one-electron level, or that of a hydroxyl's own search. Shallow forms may ionise in a larger cell. Nothing that this method gives for defects in this film has been checked against measurements. Against six measured amorphous oxides with Sn or Mg, HSE06's gaps were on average 31% too narrow, and HISS's and DD-PBE0's 12 and 15% off (root mean squares). What follows is of the same method in oxides of In, Ga and Zn alone. We found no measured thermodynamic level or formation energy of this defect in an amorphous film, so those and their trends with composition are unchecked. r²SCAN and HSE06 make H a shallow donor in crystalline ZnO, In₂O₃ and β-Ga₂O₃, as H or muonium is observed to be, while DD-PBE0 and HISS put its (+1/−1) level 0.3 eV under β-Ga₂O₃'s conduction edge. In dense amorphous InGaZnO₄ each method makes the lowest H⁺ stabler than the lowest H⁻ up to the conduction edge, in all eight cells, and in HSE06 no neutral atom was stable at any of 58 sites, as measured carriers and muons imply. A hydroxyl beside two trapped electrons, which was searched after that check, is stabler than the cell's lowest H⁺ at the edge in one of them in DD-PBE0 and HISS, and in none in r²SCAN or HSE06. With no bar set, H⁻'s filled level there (at the 50 or so sites where it stood out from the valence band) was on average 27% shallower in HSE06 than a measured state that grows with H but may be OH's, and 3 to 6% deeper in HISS and DD-PBE0. Five of hydrogen's harmonic wavenumbers in crystalline ZnO and In₂O₃ were 5.3% from measured ones in r²SCAN (root mean square, with the stretches' anharmonicity taken out), which just misses our bar of 5%. HSE06's gap of amorphous InGaZnO₄ is 21% under measured ones, and DD-PBE0's and HISS's are 8 to 9% over."], "members": [{"member": "SnO₂, in cells of 156 atoms, cooled at 30 K/ps", "note": "Over 16 of 18 sites, with a standard error of about 0.07. At 7 of those 16 sites it rests on a form that is shallow in r²SCAN, with a filled level over the conduction edge or within 0.3 eV of it, and half or more of such forms ionised in a larger cell of an In–Ga–Zn oxide.", "r²SCAN": 0.99, "HSE06": 0.88, "DD-PBE0": 0.54, "HISS": 0.6, "HSE06, relaxed": 0.81}, {"member": "Sn:Zn = 2:1, in cells of 152 atoms, cooled at 30 K/ps", "note": "Over 10 of 12 sites, with a standard error of about 0.09. At 4 of those 10 sites it rests on a form that is shallow in r²SCAN, with a filled level over the conduction edge or within 0.3 eV of it, and half or more of such forms ionised in a larger cell of an In–Ga–Zn oxide.", "r²SCAN": 0.93, "HSE06": 0.78, "DD-PBE0": 0.43, "HISS": 0.46, "HSE06, relaxed": 0.71}, {"member": "Sn:Zn = 1:1, in cells of 155 atoms, cooled at 30 K/ps", "note": "Over 16 of 18 sites, with a standard error of about 0.06. At 7 of those 16 sites it rests on a form that is shallow in r²SCAN, with a filled level over the conduction edge or within 0.3 eV of it, and half or more of such forms ionised in a larger cell of an In–Ga–Zn oxide.", "r²SCAN": 0.83, "HSE06": 0.66, "DD-PBE0": 0.31, "HISS": 0.35, "HSE06, relaxed": 0.6}, {"member": "Sn:Zn = 1:2, in cells of 154 atoms, cooled at 30 K/ps", "note": "Over 15 of 18 sites, with a standard error of about 0.06. At 7 of those 15 sites it rests on a form that is shallow in r²SCAN, with a filled level over the conduction edge or within 0.3 eV of it, and half or more of such forms ionised in a larger cell of an In–Ga–Zn oxide.", "r²SCAN": 0.75, "HSE06": 0.56, "DD-PBE0": 0.2, "HISS": 0.27, "HSE06, relaxed": 0.51}], "agreement": {"margin": 0.13, "all methods": {"on_each_member's_sign": {"agree": 4, "disagree": 0}, "on_each_pair's_order": {"agree": 3, "disagree": 0, "too_close_to_tell": 3}}, "HSE06 against r²SCAN": {"on_each_member's_sign": {"agree": 4, "disagree": 0}, "on_each_pair's_order": {"agree": 3, "disagree": 0, "too_close_to_tell": 3}, "mean_difference": -0.155, "mean_absolute_difference_as_percent_of_the_mean_size": 17.7, "mean_absolute_difference_in_changes_between_members_as_percent_of_their_mean_size": 31.7}, "DD-PBE0 against r²SCAN": {"on_each_member's_sign": {"agree": 4, "disagree": 0}, "on_each_pair's_order": {"agree": 3, "disagree": 0, "too_close_to_tell": 3}, "mean_difference": -0.505, "mean_absolute_difference_as_percent_of_the_mean_size": 57.7, "mean_absolute_difference_in_changes_between_members_as_percent_of_their_mean_size": 39.0}, "HISS against r²SCAN": {"on_each_member's_sign": {"agree": 4, "disagree": 0}, "on_each_pair's_order": {"agree": 3, "disagree": 0, "too_close_to_tell": 3}, "mean_difference": -0.455, "mean_absolute_difference_as_percent_of_the_mean_size": 52.0, "mean_absolute_difference_in_changes_between_members_as_percent_of_their_mean_size": 34.1}, "HSE06, relaxed against r²SCAN": {"on_each_member's_sign": {"agree": 4, "disagree": 0}, "on_each_pair's_order": {"agree": 3, "disagree": 0, "too_close_to_tell": 3}, "mean_difference": -0.217, "mean_absolute_difference_as_percent_of_the_mean_size": 24.9, "mean_absolute_difference_in_changes_between_members_as_percent_of_their_mean_size": 23.2}}}, {"quantity": "the mean over sites of the formation energy at charge +1, in eV", "methods_and_checks": ["Plane-wave PAW DFT, in periodic amorphous cells of 52 to 72 metal atoms that a learned potential quenched and r²SCAN relaxed. r²SCAN found the structures, and the hybrids are single points there. DD-PBE0 has 1/ε∞ of exact exchange, and HISS is a double range-separated hybrid. \"HSE06, relaxed\" is no single point, but has each structure converged again in HSE06. At each charge DFT relaxed starting structures about the site, and for a full shell that stayed there a learned potential proposed more. The lowest form at the site was taken, which needn't be the lowest in the cell. Where hops were searched, it then settled, step by step, into any lower minimum that it reaches with its electrons kept, either over less than 0.2 eV or, if that minimum is no hop away, by a way no higher than its lowest hop. Values are for the settled form unless they say otherwise. H was searched throughout one sphere, of radius 3.5 Å about an O, so its forms lie at different places. At +1 it's a hydroxyl. At −1 it was searched as H⁻ on metal, and separately as a hydroxyl beside two electrons that metals trap within 4.2 Å of the H, and a level takes the lower of those in each method unless it says otherwise. That second search mostly began by drawing two metals together as the O between them made way, or by making room for a lone pair on any Sn, Sb or Ge. It had no learned potential, hops or settling, so how fast its form arises is unknown, and charge 0 wasn't started from it. A formation energy has the Fermi level at the conduction edge, counts O from ½O₂ and H from ½H₂ at rest, and has Kumagai and Oba's correction for a charge's images. A level (q/q′) is the Fermi level at which those charges tie. Levels are counted from the same method's conduction edge in the perfect cell, with its atoms at rest, so a negative one is in the gap and a positive one in the band. A site that has no such form, as one that traps nothing, has no value. Two sites of a cell that give the same values, as where they lead to one form, count once. The methods share their sites, so they can agree on a difference that is only the sites' scatter, and the margin is only about one standard error of a difference. A random sample of defects was repeated, across some tens of amorphous oxides of In or Sn with various other cations. From each method's conduction edge, 136 levels lay on average 0.53 eV higher in r²SCAN than in the RPA with G₀W₀'s edge, and 0.38 higher in HSE06 (20 and 14% of G₀W₀'s gap). DD-PBE0's and HISS's differed from the RPA's by 2 and 4% of it (root mean squares), though their gaps are 19 and 23% wider. None of those was a one-electron level, or that of a hydroxyl's own search. Shallow forms may ionise in a larger cell. Nothing that this method gives for defects in this film has been checked against measurements. Against six measured amorphous oxides with Sn or Mg, HSE06's gaps were on average 31% too narrow, and HISS's and DD-PBE0's 12 and 15% off (root mean squares). What follows is of the same method in oxides of In, Ga and Zn alone. We found no measured thermodynamic level or formation energy of this defect in an amorphous film, so those and their trends with composition are unchecked. r²SCAN and HSE06 make H a shallow donor in crystalline ZnO, In₂O₃ and β-Ga₂O₃, as H or muonium is observed to be, while DD-PBE0 and HISS put its (+1/−1) level 0.3 eV under β-Ga₂O₃'s conduction edge. In dense amorphous InGaZnO₄ each method makes the lowest H⁺ stabler than the lowest H⁻ up to the conduction edge, in all eight cells, and in HSE06 no neutral atom was stable at any of 58 sites, as measured carriers and muons imply. A hydroxyl beside two trapped electrons, which was searched after that check, is stabler than the cell's lowest H⁺ at the edge in one of them in DD-PBE0 and HISS, and in none in r²SCAN or HSE06. With no bar set, H⁻'s filled level there (at the 50 or so sites where it stood out from the valence band) was on average 27% shallower in HSE06 than a measured state that grows with H but may be OH's, and 3 to 6% deeper in HISS and DD-PBE0. Five of hydrogen's harmonic wavenumbers in crystalline ZnO and In₂O₃ were 5.3% from measured ones in r²SCAN (root mean square, with the stretches' anharmonicity taken out), which just misses our bar of 5%. HSE06's gap of amorphous InGaZnO₄ is 21% under measured ones, and DD-PBE0's and HISS's are 8 to 9% over."], "members": [{"member": "SnO₂, in cells of 156 atoms, cooled at 30 K/ps", "note": "Over 18 of 18 sites, with a standard error of about 0.07.", "r²SCAN": -1.64, "HSE06": -1.55, "DD-PBE0": -1.22, "HISS": -1.25, "HSE06, relaxed": -1.49}, {"member": "Sn:Zn = 2:1, in cells of 152 atoms, cooled at 30 K/ps", "note": "Over 12 of 12 sites, with a standard error of about 0.04.", "r²SCAN": -1.14, "HSE06": -1.01, "DD-PBE0": -0.66, "HISS": -0.64}, {"member": "Sn:Zn = 1:1, in cells of 155 atoms, cooled at 30 K/ps", "note": "Over 17 of 18 sites, with a standard error of about 0.04.", "r²SCAN": -1.06, "HSE06": -0.91, "DD-PBE0": -0.56, "HISS": -0.57, "HSE06, relaxed": -0.85}, {"member": "Sn:Zn = 1:2, in cells of 154 atoms, cooled at 30 K/ps", "note": "Over 18 of 18 sites, with a standard error of about 0.05.", "r²SCAN": -0.92, "HSE06": -0.76, "DD-PBE0": -0.4, "HISS": -0.45, "HSE06, relaxed": -0.71}], "agreement": {"margin": 0.1, "all methods": {"on_each_member's_sign": {"agree": 4, "disagree": 0}, "on_each_pair's_order": {"agree": 5, "disagree": 0, "too_close_to_tell": 1}}, "HSE06 against r²SCAN": {"on_each_member's_sign": {"agree": 4, "disagree": 0}, "on_each_pair's_order": {"agree": 5, "disagree": 0, "too_close_to_tell": 1}, "mean_difference": 0.132, "mean_absolute_difference_as_percent_of_the_mean_size": 11.1, "mean_absolute_difference_in_changes_between_members_as_percent_of_their_mean_size": 10.3}, "DD-PBE0 against r²SCAN": {"on_each_member's_sign": {"agree": 4, "disagree": 0}, "on_each_pair's_order": {"agree": 5, "disagree": 0, "too_close_to_tell": 1}, "mean_difference": 0.48, "mean_absolute_difference_as_percent_of_the_mean_size": 40.3, "mean_absolute_difference_in_changes_between_members_as_percent_of_their_mean_size": 14.3}, "HISS against r²SCAN": {"on_each_member's_sign": {"agree": 4, "disagree": 0}, "on_each_pair's_order": {"agree": 5, "disagree": 0, "too_close_to_tell": 1}, "mean_difference": 0.462, "mean_absolute_difference_as_percent_of_the_mean_size": 38.9, "mean_absolute_difference_in_changes_between_members_as_percent_of_their_mean_size": 15.6}, "HSE06, relaxed against r²SCAN": {"on_each_member's_sign": {"agree": 3, "disagree": 0}, "on_each_pair's_order": {"agree": 3, "disagree": 0}, "mean_difference": 0.19, "mean_absolute_difference_as_percent_of_the_mean_size": 15.7, "mean_absolute_difference_in_changes_between_members_as_percent_of_their_mean_size": 8.3}}}, {"quantity": "the mean over sites of the formation energy at charge −1, in eV", "methods_and_checks": ["Plane-wave PAW DFT, in periodic amorphous cells of 52 to 72 metal atoms that a learned potential quenched and r²SCAN relaxed. r²SCAN found the structures, and the hybrids are single points there. DD-PBE0 has 1/ε∞ of exact exchange, and HISS is a double range-separated hybrid. \"HSE06, relaxed\" is no single point, but has each structure converged again in HSE06. At each charge DFT relaxed starting structures about the site, and for a full shell that stayed there a learned potential proposed more. The lowest form at the site was taken, which needn't be the lowest in the cell. Where hops were searched, it then settled, step by step, into any lower minimum that it reaches with its electrons kept, either over less than 0.2 eV or, if that minimum is no hop away, by a way no higher than its lowest hop. Values are for the settled form unless they say otherwise. H was searched throughout one sphere, of radius 3.5 Å about an O, so its forms lie at different places. At +1 it's a hydroxyl. At −1 it was searched as H⁻ on metal, and separately as a hydroxyl beside two electrons that metals trap within 4.2 Å of the H, and a level takes the lower of those in each method unless it says otherwise. That second search mostly began by drawing two metals together as the O between them made way, or by making room for a lone pair on any Sn, Sb or Ge. It had no learned potential, hops or settling, so how fast its form arises is unknown, and charge 0 wasn't started from it. A formation energy has the Fermi level at the conduction edge, counts O from ½O₂ and H from ½H₂ at rest, and has Kumagai and Oba's correction for a charge's images. A level (q/q′) is the Fermi level at which those charges tie. Levels are counted from the same method's conduction edge in the perfect cell, with its atoms at rest, so a negative one is in the gap and a positive one in the band. A site that has no such form, as one that traps nothing, has no value. Two sites of a cell that give the same values, as where they lead to one form, count once. The methods share their sites, so they can agree on a difference that is only the sites' scatter, and the margin is only about one standard error of a difference. A random sample of defects was repeated, across some tens of amorphous oxides of In or Sn with various other cations. From each method's conduction edge, 136 levels lay on average 0.53 eV higher in r²SCAN than in the RPA with G₀W₀'s edge, and 0.38 higher in HSE06 (20 and 14% of G₀W₀'s gap). DD-PBE0's and HISS's differed from the RPA's by 2 and 4% of it (root mean squares), though their gaps are 19 and 23% wider. None of those was a one-electron level, or that of a hydroxyl's own search. Shallow forms may ionise in a larger cell. Nothing that this method gives for defects in this film has been checked against measurements. Against six measured amorphous oxides with Sn or Mg, HSE06's gaps were on average 31% too narrow, and HISS's and DD-PBE0's 12 and 15% off (root mean squares). What follows is of the same method in oxides of In, Ga and Zn alone. We found no measured thermodynamic level or formation energy of this defect in an amorphous film, so those and their trends with composition are unchecked. r²SCAN and HSE06 make H a shallow donor in crystalline ZnO, In₂O₃ and β-Ga₂O₃, as H or muonium is observed to be, while DD-PBE0 and HISS put its (+1/−1) level 0.3 eV under β-Ga₂O₃'s conduction edge. In dense amorphous InGaZnO₄ each method makes the lowest H⁺ stabler than the lowest H⁻ up to the conduction edge, in all eight cells, and in HSE06 no neutral atom was stable at any of 58 sites, as measured carriers and muons imply. A hydroxyl beside two trapped electrons, which was searched after that check, is stabler than the cell's lowest H⁺ at the edge in one of them in DD-PBE0 and HISS, and in none in r²SCAN or HSE06. With no bar set, H⁻'s filled level there (at the 50 or so sites where it stood out from the valence band) was on average 27% shallower in HSE06 than a measured state that grows with H but may be OH's, and 3 to 6% deeper in HISS and DD-PBE0. Five of hydrogen's harmonic wavenumbers in crystalline ZnO and In₂O₃ were 5.3% from measured ones in r²SCAN (root mean square, with the stretches' anharmonicity taken out), which just misses our bar of 5%. HSE06's gap of amorphous InGaZnO₄ is 21% under measured ones, and DD-PBE0's and HISS's are 8 to 9% over."], "members": [{"member": "SnO₂, in cells of 156 atoms, cooled at 30 K/ps", "note": "Over 16 of 18 sites, with a standard error of about 0.11. At 7 of those 16 sites it rests on a form that is shallow in r²SCAN, with a filled level over the conduction edge or within 0.3 eV of it, and half or more of such forms ionised in a larger cell of an In–Ga–Zn oxide.", "r²SCAN": 0.35, "HSE06": 0.2, "DD-PBE0": -0.13, "HISS": -0.05, "HSE06, relaxed": 0.13}, {"member": "Sn:Zn = 2:1, in cells of 152 atoms, cooled at 30 K/ps", "note": "Over 12 of 12 sites, with a standard error of about 0.17. At 6 of those 12 sites it rests on a form that is shallow in r²SCAN, with a filled level over the conduction edge or within 0.3 eV of it, and half or more of such forms ionised in a larger cell of an In–Ga–Zn oxide.", "r²SCAN": 0.62, "HSE06": 0.46, "DD-PBE0": 0.12, "HISS": 0.21, "HSE06, relaxed": 0.4}, {"member": "Sn:Zn = 1:1, in cells of 155 atoms, cooled at 30 K/ps", "note": "Over 16 of 18 sites, with a standard error of about 0.11. At 6 of those 16 sites it rests on a form that is shallow in r²SCAN, with a filled level over the conduction edge or within 0.3 eV of it, and half or more of such forms ionised in a larger cell of an In–Ga–Zn oxide.", "r²SCAN": 0.56, "HSE06": 0.36, "DD-PBE0": 0.01, "HISS": 0.07, "HSE06, relaxed": 0.31}, {"member": "Sn:Zn = 1:2, in cells of 154 atoms, cooled at 30 K/ps", "note": "Over 15 of 18 sites, with a standard error of about 0.10. At 7 of those 15 sites it rests on a form that is shallow in r²SCAN, with a filled level over the conduction edge or within 0.3 eV of it, and half or more of such forms ionised in a larger cell of an In–Ga–Zn oxide.", "r²SCAN": 0.51, "HSE06": 0.3, "DD-PBE0": -0.06, "HISS": 0.02, "HSE06, relaxed": 0.25}], "agreement": {"margin": 0.25, "all methods": {"on_each_member's_sign": {"agree": 0, "disagree": 0, "too_close_to_tell": 4}, "on_each_pair's_order": {"agree": 0, "disagree": 0, "too_close_to_tell": 6}}, "HSE06 against r²SCAN": {"on_each_member's_sign": {"agree": 3, "disagree": 0, "too_close_to_tell": 1}, "on_each_pair's_order": {"agree": 1, "disagree": 0, "too_close_to_tell": 5}, "mean_difference": -0.18, "mean_absolute_difference_as_percent_of_the_mean_size": 35.3, "mean_absolute_difference_in_changes_between_members_as_percent_of_their_mean_size": null}, "DD-PBE0 against r²SCAN": {"on_each_member's_sign": {"agree": 0, "disagree": 0, "too_close_to_tell": 4}, "on_each_pair's_order": {"agree": 0, "disagree": 0, "too_close_to_tell": 6}, "mean_difference": -0.525, "mean_absolute_difference_as_percent_of_the_mean_size": 102.9, "mean_absolute_difference_in_changes_between_members_as_percent_of_their_mean_size": null}, "HISS against r²SCAN": {"on_each_member's_sign": {"agree": 0, "disagree": 0, "too_close_to_tell": 4}, "on_each_pair's_order": {"agree": 1, "disagree": 0, "too_close_to_tell": 5}, "mean_difference": -0.448, "mean_absolute_difference_as_percent_of_the_mean_size": 87.7, "mean_absolute_difference_in_changes_between_members_as_percent_of_their_mean_size": null}, "HSE06, relaxed against r²SCAN": {"on_each_member's_sign": {"agree": 2, "disagree": 0, "too_close_to_tell": 2}, "on_each_pair's_order": {"agree": 1, "disagree": 0, "too_close_to_tell": 5}, "mean_difference": -0.237, "mean_absolute_difference_as_percent_of_the_mean_size": 46.6, "mean_absolute_difference_in_changes_between_members_as_percent_of_their_mean_size": null}}}, {"quantity": "the mean over sites of the highest filled Kohn–Sham level with over 8% on H, where that is near or over the valence edge, at charge −1, from the conduction edge, in eV", "methods_and_checks": ["Plane-wave PAW DFT, in periodic amorphous cells of 52 to 72 metal atoms that a learned potential quenched and r²SCAN relaxed. r²SCAN found the structures, and the hybrids are single points there. DD-PBE0 has 1/ε∞ of exact exchange, and HISS is a double range-separated hybrid. \"HSE06, relaxed\" is no single point, but has each structure converged again in HSE06. At each charge DFT relaxed starting structures about the site, and for a full shell that stayed there a learned potential proposed more. The lowest form at the site was taken, which needn't be the lowest in the cell. Where hops were searched, it then settled, step by step, into any lower minimum that it reaches with its electrons kept, either over less than 0.2 eV or, if that minimum is no hop away, by a way no higher than its lowest hop. Values are for the settled form unless they say otherwise. H was searched throughout one sphere, of radius 3.5 Å about an O, so its forms lie at different places. At +1 it's a hydroxyl. At −1 it was searched as H⁻ on metal, and separately as a hydroxyl beside two electrons that metals trap within 4.2 Å of the H, and a level takes the lower of those in each method unless it says otherwise. That second search mostly began by drawing two metals together as the O between them made way, or by making room for a lone pair on any Sn, Sb or Ge. It had no learned potential, hops or settling, so how fast its form arises is unknown, and charge 0 wasn't started from it. A formation energy has the Fermi level at the conduction edge, counts O from ½O₂ and H from ½H₂ at rest, and has Kumagai and Oba's correction for a charge's images. A level (q/q′) is the Fermi level at which those charges tie. Levels are counted from the same method's conduction edge in the perfect cell, with its atoms at rest, so a negative one is in the gap and a positive one in the band. A site that has no such form, as one that traps nothing, has no value. Two sites of a cell that give the same values, as where they lead to one form, count once. The methods share their sites, so they can agree on a difference that is only the sites' scatter, and the margin is only about one standard error of a difference. A random sample of defects was repeated, across some tens of amorphous oxides of In or Sn with various other cations. From each method's conduction edge, 136 levels lay on average 0.53 eV higher in r²SCAN than in the RPA with G₀W₀'s edge, and 0.38 higher in HSE06 (20 and 14% of G₀W₀'s gap). DD-PBE0's and HISS's differed from the RPA's by 2 and 4% of it (root mean squares), though their gaps are 19 and 23% wider. None of those was a one-electron level, or that of a hydroxyl's own search. Shallow forms may ionise in a larger cell. Nothing that this method gives for defects in this film has been checked against measurements. Against six measured amorphous oxides with Sn or Mg, HSE06's gaps were on average 31% too narrow, and HISS's and DD-PBE0's 12 and 15% off (root mean squares). What follows is of the same method in oxides of In, Ga and Zn alone. We found no measured thermodynamic level or formation energy of this defect in an amorphous film, so those and their trends with composition are unchecked. r²SCAN and HSE06 make H a shallow donor in crystalline ZnO, In₂O₃ and β-Ga₂O₃, as H or muonium is observed to be, while DD-PBE0 and HISS put its (+1/−1) level 0.3 eV under β-Ga₂O₃'s conduction edge. In dense amorphous InGaZnO₄ each method makes the lowest H⁺ stabler than the lowest H⁻ up to the conduction edge, in all eight cells, and in HSE06 no neutral atom was stable at any of 58 sites, as measured carriers and muons imply. A hydroxyl beside two trapped electrons, which was searched after that check, is stabler than the cell's lowest H⁺ at the edge in one of them in DD-PBE0 and HISS, and in none in r²SCAN or HSE06. With no bar set, H⁻'s filled level there (at the 50 or so sites where it stood out from the valence band) was on average 27% shallower in HSE06 than a measured state that grows with H but may be OH's, and 3 to 6% deeper in HISS and DD-PBE0. Five of hydrogen's harmonic wavenumbers in crystalline ZnO and In₂O₃ were 5.3% from measured ones in r²SCAN (root mean square, with the stretches' anharmonicity taken out), which just misses our bar of 5%. HSE06's gap of amorphous InGaZnO₄ is 21% under measured ones, and DD-PBE0's and HISS's are 8 to 9% over."], "members": [{"member": "SnO₂, in cells of 156 atoms, cooled at 30 K/ps", "note": "Over 13 of 18 sites, with a standard error of about 0.10. It leaves out any site whose level is buried in the valence band in one of these methods, and so may be too shallow.", "HSE06": -1.52, "DD-PBE0": -2.29, "HISS": -2.33}, {"member": "Sn:Zn = 2:1, in cells of 152 atoms, cooled at 30 K/ps", "note": "Over 11 of 12 sites, with a standard error of about 0.04. It leaves out any site whose level is buried in the valence band in one of these methods, and so may be too shallow.", "r²SCAN": -0.87, "HSE06": -1.77, "DD-PBE0": -2.56, "HISS": -2.61, "HSE06, relaxed": -1.84}, {"member": "Sn:Zn = 1:1, in cells of 155 atoms, cooled at 30 K/ps", "note": "Over 14 of 18 sites, with a standard error of about 0.05. It leaves out any site whose level is buried in the valence band in one of these methods, and so may be too shallow.", "HSE06": -1.83, "DD-PBE0": -2.64, "HISS": -2.67, "HSE06, relaxed": -1.91}, {"member": "Sn:Zn = 1:2, in cells of 154 atoms, cooled at 30 K/ps", "note": "Over 18 of 18 sites, with a standard error of about 0.08. It leaves out any site whose level is buried in the valence band in one of these methods, and so may be too shallow. At 1 of those 18 sites it rests on a form that is shallow in r²SCAN, with a filled level over the conduction edge or within 0.3 eV of it, and half or more of such forms ionised in a larger cell of an In–Ga–Zn oxide.", "HISS": -2.83}], "agreement": {"margin": 0.14, "all methods": {"on_each_member's_sign": {"agree": 3, "disagree": 0}, "on_each_pair's_order": {"agree": 2, "disagree": 0, "too_close_to_tell": 1}}, "HSE06 against HISS": {"on_each_member's_sign": {"agree": 3, "disagree": 0}, "on_each_pair's_order": {"agree": 2, "disagree": 0, "too_close_to_tell": 1}, "mean_difference": 0.83, "mean_absolute_difference_as_percent_of_the_mean_size": 32.7, "mean_absolute_difference_in_changes_between_members_as_percent_of_their_mean_size": 8.8}, "DD-PBE0 against HISS": {"on_each_member's_sign": {"agree": 3, "disagree": 0}, "on_each_pair's_order": {"agree": 2, "disagree": 0, "too_close_to_tell": 1}, "mean_difference": 0.04, "mean_absolute_difference_as_percent_of_the_mean_size": 1.6, "mean_absolute_difference_in_changes_between_members_as_percent_of_their_mean_size": 5.9}, "HSE06, relaxed against HISS": {"on_each_member's_sign": {"agree": 2, "disagree": 0}, "on_each_pair's_order": {"agree": 0, "disagree": 0, "too_close_to_tell": 1}, "mean_difference": 0.765, "mean_absolute_difference_as_percent_of_the_mean_size": 29.0, "mean_absolute_difference_in_changes_between_members_as_percent_of_their_mean_size": null}}}, {"quantity": "the mean over sites of the trapped electrons' Kohn–Sham level, where it's the highest filled one, at charge −1, from the conduction edge, in eV", "methods_and_checks": ["Plane-wave PAW DFT, in periodic amorphous cells of 52 to 72 metal atoms that a learned potential quenched and r²SCAN relaxed. r²SCAN found the structures, and the hybrids are single points there. DD-PBE0 has 1/ε∞ of exact exchange, and HISS is a double range-separated hybrid. \"HSE06, relaxed\" is no single point, but has each structure converged again in HSE06. At each charge DFT relaxed starting structures about the site, and for a full shell that stayed there a learned potential proposed more. The lowest form at the site was taken, which needn't be the lowest in the cell. Where hops were searched, it then settled, step by step, into any lower minimum that it reaches with its electrons kept, either over less than 0.2 eV or, if that minimum is no hop away, by a way no higher than its lowest hop. Values are for the settled form unless they say otherwise. H was searched throughout one sphere, of radius 3.5 Å about an O, so its forms lie at different places. At +1 it's a hydroxyl. At −1 it was searched as H⁻ on metal, and separately as a hydroxyl beside two electrons that metals trap within 4.2 Å of the H, and a level takes the lower of those in each method unless it says otherwise. That second search mostly began by drawing two metals together as the O between them made way, or by making room for a lone pair on any Sn, Sb or Ge. It had no learned potential, hops or settling, so how fast its form arises is unknown, and charge 0 wasn't started from it. A formation energy has the Fermi level at the conduction edge, counts O from ½O₂ and H from ½H₂ at rest, and has Kumagai and Oba's correction for a charge's images. A level (q/q′) is the Fermi level at which those charges tie. Levels are counted from the same method's conduction edge in the perfect cell, with its atoms at rest, so a negative one is in the gap and a positive one in the band. A site that has no such form, as one that traps nothing, has no value. Two sites of a cell that give the same values, as where they lead to one form, count once. The methods share their sites, so they can agree on a difference that is only the sites' scatter, and the margin is only about one standard error of a difference. A random sample of defects was repeated, across some tens of amorphous oxides of In or Sn with various other cations. From each method's conduction edge, 136 levels lay on average 0.53 eV higher in r²SCAN than in the RPA with G₀W₀'s edge, and 0.38 higher in HSE06 (20 and 14% of G₀W₀'s gap). DD-PBE0's and HISS's differed from the RPA's by 2 and 4% of it (root mean squares), though their gaps are 19 and 23% wider. None of those was a one-electron level, or that of a hydroxyl's own search. Shallow forms may ionise in a larger cell. Nothing that this method gives for defects in this film has been checked against measurements. Against six measured amorphous oxides with Sn or Mg, HSE06's gaps were on average 31% too narrow, and HISS's and DD-PBE0's 12 and 15% off (root mean squares). What follows is of the same method in oxides of In, Ga and Zn alone. We found no measured thermodynamic level or formation energy of this defect in an amorphous film, so those and their trends with composition are unchecked. r²SCAN and HSE06 make H a shallow donor in crystalline ZnO, In₂O₃ and β-Ga₂O₃, as H or muonium is observed to be, while DD-PBE0 and HISS put its (+1/−1) level 0.3 eV under β-Ga₂O₃'s conduction edge. In dense amorphous InGaZnO₄ each method makes the lowest H⁺ stabler than the lowest H⁻ up to the conduction edge, in all eight cells, and in HSE06 no neutral atom was stable at any of 58 sites, as measured carriers and muons imply. A hydroxyl beside two trapped electrons, which was searched after that check, is stabler than the cell's lowest H⁺ at the edge in one of them in DD-PBE0 and HISS, and in none in r²SCAN or HSE06. With no bar set, H⁻'s filled level there (at the 50 or so sites where it stood out from the valence band) was on average 27% shallower in HSE06 than a measured state that grows with H but may be OH's, and 3 to 6% deeper in HISS and DD-PBE0. Five of hydrogen's harmonic wavenumbers in crystalline ZnO and In₂O₃ were 5.3% from measured ones in r²SCAN (root mean square, with the stretches' anharmonicity taken out), which just misses our bar of 5%. HSE06's gap of amorphous InGaZnO₄ is 21% under measured ones, and DD-PBE0's and HISS's are 8 to 9% over."], "members": [{"member": "SnO₂, in cells of 156 atoms, cooled at 30 K/ps", "note": "Over 16 of 18 sites, with a standard error of about 0.13. It leaves out any site whose level is buried in the valence band in one of these methods, and so may be too shallow. At 7 of those 16 sites it rests on a form that is shallow in r²SCAN, with a filled level over the conduction edge or within 0.3 eV of it, and half or more of such forms ionised in a larger cell of an In–Ga–Zn oxide.", "HSE06": -0.95, "DD-PBE0": -1.67, "HISS": -1.49, "HSE06, relaxed": -1.09}, {"member": "Sn:Zn = 2:1, in cells of 152 atoms, cooled at 30 K/ps", "note": "Over 12 of 12 sites, with a standard error of about 0.17. It leaves out any site whose level is buried in the valence band in one of these methods, and so may be too shallow. At 6 of those 12 sites it rests on a form that is shallow in r²SCAN, with a filled level over the conduction edge or within 0.3 eV of it, and half or more of such forms ionised in a larger cell of an In–Ga–Zn oxide.", "r²SCAN": -0.37, "HSE06": -0.95, "DD-PBE0": -1.69, "HISS": -1.5, "HSE06, relaxed": -1.09}, {"member": "Sn:Zn = 1:1, in cells of 155 atoms, cooled at 30 K/ps", "note": "Over 17 of 18 sites, with a standard error of about 0.11. It leaves out any site whose level is buried in the valence band in one of these methods, and so may be too shallow. At 7 of those 17 sites it rests on a form that is shallow in r²SCAN, with a filled level over the conduction edge or within 0.3 eV of it, and half or more of such forms ionised in a larger cell of an In–Ga–Zn oxide.", "r²SCAN": -0.39, "HSE06": -1.02, "DD-PBE0": -1.78, "HISS": -1.6, "HSE06, relaxed": -1.14}, {"member": "Sn:Zn = 1:2, in cells of 154 atoms, cooled at 30 K/ps", "note": "Over 15 of 18 sites, with a standard error of about 0.09. It leaves out any site whose level is buried in the valence band in one of these methods, and so may be too shallow. At 7 of those 15 sites it rests on a form that is shallow in r²SCAN, with a filled level over the conduction edge or within 0.3 eV of it, and half or more of such forms ionised in a larger cell of an In–Ga–Zn oxide.", "r²SCAN": -0.32, "HSE06": -0.96, "DD-PBE0": -1.76, "HISS": -1.5, "HSE06, relaxed": -1.06}], "agreement": {"margin": 0.25, "all methods": {"on_each_member's_sign": {"agree": 4, "disagree": 0}, "on_each_pair's_order": {"agree": 0, "disagree": 0, "too_close_to_tell": 6}}, "DD-PBE0 against HSE06": {"on_each_member's_sign": {"agree": 4, "disagree": 0}, "on_each_pair's_order": {"agree": 0, "disagree": 0, "too_close_to_tell": 6}, "mean_difference": -0.755, "mean_absolute_difference_as_percent_of_the_mean_size": 77.8, "mean_absolute_difference_in_changes_between_members_as_percent_of_their_mean_size": null}, "HISS against HSE06": {"on_each_member's_sign": {"agree": 4, "disagree": 0}, "on_each_pair's_order": {"agree": 0, "disagree": 0, "too_close_to_tell": 6}, "mean_difference": -0.552, "mean_absolute_difference_as_percent_of_the_mean_size": 57.0, "mean_absolute_difference_in_changes_between_members_as_percent_of_their_mean_size": null}, "HSE06, relaxed against HSE06": {"on_each_member's_sign": {"agree": 4, "disagree": 0}, "on_each_pair's_order": {"agree": 0, "disagree": 0, "too_close_to_tell": 6}, "mean_difference": -0.125, "mean_absolute_difference_as_percent_of_the_mean_size": 12.9, "mean_absolute_difference_in_changes_between_members_as_percent_of_their_mean_size": null}, "r²SCAN against HSE06": {"on_each_member's_sign": {"agree": 3, "disagree": 0}, "on_each_pair's_order": {"agree": 0, "disagree": 0, "too_close_to_tell": 3}, "mean_difference": 0.617, "mean_absolute_difference_as_percent_of_the_mean_size": 63.1, "mean_absolute_difference_in_changes_between_members_as_percent_of_their_mean_size": null}}}, {"quantity": "the mean over sites of the level (+1/−1) from the conduction edge with H⁻ alone at −1, in eV", "methods_and_checks": ["Plane-wave PAW DFT, in periodic amorphous cells of 52 to 72 metal atoms that a learned potential quenched and r²SCAN relaxed. r²SCAN found the structures, and the hybrids are single points there. DD-PBE0 has 1/ε∞ of exact exchange, and HISS is a double range-separated hybrid. \"HSE06, relaxed\" is no single point, but has each structure converged again in HSE06. At each charge DFT relaxed starting structures about the site, and for a full shell that stayed there a learned potential proposed more. The lowest form at the site was taken, which needn't be the lowest in the cell. Where hops were searched, it then settled, step by step, into any lower minimum that it reaches with its electrons kept, either over less than 0.2 eV or, if that minimum is no hop away, by a way no higher than its lowest hop. Values are for the settled form unless they say otherwise. H was searched throughout one sphere, of radius 3.5 Å about an O, so its forms lie at different places. At +1 it's a hydroxyl. At −1 it was searched as H⁻ on metal, and separately as a hydroxyl beside two electrons that metals trap within 4.2 Å of the H, and a level takes the lower of those in each method unless it says otherwise. That second search mostly began by drawing two metals together as the O between them made way, or by making room for a lone pair on any Sn, Sb or Ge. It had no learned potential, hops or settling, so how fast its form arises is unknown, and charge 0 wasn't started from it. A formation energy has the Fermi level at the conduction edge, counts O from ½O₂ and H from ½H₂ at rest, and has Kumagai and Oba's correction for a charge's images. A level (q/q′) is the Fermi level at which those charges tie. Levels are counted from the same method's conduction edge in the perfect cell, with its atoms at rest, so a negative one is in the gap and a positive one in the band. A site that has no such form, as one that traps nothing, has no value. Two sites of a cell that give the same values, as where they lead to one form, count once. The methods share their sites, so they can agree on a difference that is only the sites' scatter, and the margin is only about one standard error of a difference. A random sample of defects was repeated, across some tens of amorphous oxides of In or Sn with various other cations. From each method's conduction edge, 136 levels lay on average 0.53 eV higher in r²SCAN than in the RPA with G₀W₀'s edge, and 0.38 higher in HSE06 (20 and 14% of G₀W₀'s gap). DD-PBE0's and HISS's differed from the RPA's by 2 and 4% of it (root mean squares), though their gaps are 19 and 23% wider. None of those was a one-electron level, or that of a hydroxyl's own search. Shallow forms may ionise in a larger cell. Nothing that this method gives for defects in this film has been checked against measurements. Against six measured amorphous oxides with Sn or Mg, HSE06's gaps were on average 31% too narrow, and HISS's and DD-PBE0's 12 and 15% off (root mean squares). What follows is of the same method in oxides of In, Ga and Zn alone. We found no measured thermodynamic level or formation energy of this defect in an amorphous film, so those and their trends with composition are unchecked. r²SCAN and HSE06 make H a shallow donor in crystalline ZnO, In₂O₃ and β-Ga₂O₃, as H or muonium is observed to be, while DD-PBE0 and HISS put its (+1/−1) level 0.3 eV under β-Ga₂O₃'s conduction edge. In dense amorphous InGaZnO₄ each method makes the lowest H⁺ stabler than the lowest H⁻ up to the conduction edge, in all eight cells, and in HSE06 no neutral atom was stable at any of 58 sites, as measured carriers and muons imply. A hydroxyl beside two trapped electrons, which was searched after that check, is stabler than the cell's lowest H⁺ at the edge in one of them in DD-PBE0 and HISS, and in none in r²SCAN or HSE06. With no bar set, H⁻'s filled level there (at the 50 or so sites where it stood out from the valence band) was on average 27% shallower in HSE06 than a measured state that grows with H but may be OH's, and 3 to 6% deeper in HISS and DD-PBE0. Five of hydrogen's harmonic wavenumbers in crystalline ZnO and In₂O₃ were 5.3% from measured ones in r²SCAN (root mean square, with the stretches' anharmonicity taken out), which just misses our bar of 5%. HSE06's gap of amorphous InGaZnO₄ is 21% under measured ones, and DD-PBE0's and HISS's are 8 to 9% over."], "members": [{"member": "SnO₂, in cells of 156 atoms, cooled at 30 K/ps", "note": "Over 15 of 18 sites, with a standard error of about 0.08.", "r²SCAN": 1.65, "HSE06": 1.56, "DD-PBE0": 1.22, "HISS": 1.22, "HSE06, relaxed": 1.5}, {"member": "Sn:Zn = 2:1, in cells of 152 atoms, cooled at 30 K/ps", "note": "Over 12 of 12 sites, with a standard error of about 0.06.", "r²SCAN": 1.37, "HSE06": 1.24, "DD-PBE0": 0.89, "HISS": 0.84}, {"member": "Sn:Zn = 1:1, in cells of 155 atoms, cooled at 30 K/ps", "note": "Over 16 of 18 sites, with a standard error of about 0.05.", "r²SCAN": 1.23, "HSE06": 1.09, "DD-PBE0": 0.73, "HISS": 0.72, "HSE06, relaxed": 1.04}, {"member": "Sn:Zn = 1:2, in cells of 154 atoms, cooled at 30 K/ps", "note": "Over 18 of 18 sites, with a standard error of about 0.06. At 1 of those 18 sites it rests on a form that is shallow in r²SCAN, with a filled level over the conduction edge or within 0.3 eV of it, and half or more of such forms ionised in a larger cell of an In–Ga–Zn oxide.", "r²SCAN": 1.02, "HSE06": 0.88, "DD-PBE0": 0.5, "HISS": 0.53, "HSE06, relaxed": 0.83}], "agreement": {"margin": 0.11, "all methods": {"on_each_member's_sign": {"agree": 4, "disagree": 0}, "on_each_pair's_order": {"agree": 6, "disagree": 0}}, "HSE06 against r²SCAN": {"on_each_member's_sign": {"agree": 4, "disagree": 0}, "on_each_pair's_order": {"agree": 6, "disagree": 0}, "mean_difference": -0.125, "mean_absolute_difference_as_percent_of_the_mean_size": 9.5, "mean_absolute_difference_in_changes_between_members_as_percent_of_their_mean_size": 7.9}, "DD-PBE0 against r²SCAN": {"on_each_member's_sign": {"agree": 4, "disagree": 0}, "on_each_pair's_order": {"agree": 6, "disagree": 0}, "mean_difference": -0.483, "mean_absolute_difference_as_percent_of_the_mean_size": 36.6, "mean_absolute_difference_in_changes_between_members_as_percent_of_their_mean_size": 14.3}, "HISS against r²SCAN": {"on_each_member's_sign": {"agree": 4, "disagree": 0}, "on_each_pair's_order": {"agree": 6, "disagree": 0}, "mean_difference": -0.49, "mean_absolute_difference_as_percent_of_the_mean_size": 37.2, "mean_absolute_difference_in_changes_between_members_as_percent_of_their_mean_size": 15.8}, "HSE06, relaxed against r²SCAN": {"on_each_member's_sign": {"agree": 3, "disagree": 0}, "on_each_pair's_order": {"agree": 3, "disagree": 0}, "mean_difference": -0.177, "mean_absolute_difference_as_percent_of_the_mean_size": 13.6, "mean_absolute_difference_in_changes_between_members_as_percent_of_their_mean_size": 6.3}}}, {"quantity": "the mean over sites of the formation energy at charge −1 with H⁻ alone, in eV", "methods_and_checks": ["Plane-wave PAW DFT, in periodic amorphous cells of 52 to 72 metal atoms that a learned potential quenched and r²SCAN relaxed. r²SCAN found the structures, and the hybrids are single points there. DD-PBE0 has 1/ε∞ of exact exchange, and HISS is a double range-separated hybrid. \"HSE06, relaxed\" is no single point, but has each structure converged again in HSE06. At each charge DFT relaxed starting structures about the site, and for a full shell that stayed there a learned potential proposed more. The lowest form at the site was taken, which needn't be the lowest in the cell. Where hops were searched, it then settled, step by step, into any lower minimum that it reaches with its electrons kept, either over less than 0.2 eV or, if that minimum is no hop away, by a way no higher than its lowest hop. Values are for the settled form unless they say otherwise. H was searched throughout one sphere, of radius 3.5 Å about an O, so its forms lie at different places. At +1 it's a hydroxyl. At −1 it was searched as H⁻ on metal, and separately as a hydroxyl beside two electrons that metals trap within 4.2 Å of the H, and a level takes the lower of those in each method unless it says otherwise. That second search mostly began by drawing two metals together as the O between them made way, or by making room for a lone pair on any Sn, Sb or Ge. It had no learned potential, hops or settling, so how fast its form arises is unknown, and charge 0 wasn't started from it. A formation energy has the Fermi level at the conduction edge, counts O from ½O₂ and H from ½H₂ at rest, and has Kumagai and Oba's correction for a charge's images. A level (q/q′) is the Fermi level at which those charges tie. Levels are counted from the same method's conduction edge in the perfect cell, with its atoms at rest, so a negative one is in the gap and a positive one in the band. A site that has no such form, as one that traps nothing, has no value. Two sites of a cell that give the same values, as where they lead to one form, count once. The methods share their sites, so they can agree on a difference that is only the sites' scatter, and the margin is only about one standard error of a difference. A random sample of defects was repeated, across some tens of amorphous oxides of In or Sn with various other cations. From each method's conduction edge, 136 levels lay on average 0.53 eV higher in r²SCAN than in the RPA with G₀W₀'s edge, and 0.38 higher in HSE06 (20 and 14% of G₀W₀'s gap). DD-PBE0's and HISS's differed from the RPA's by 2 and 4% of it (root mean squares), though their gaps are 19 and 23% wider. None of those was a one-electron level, or that of a hydroxyl's own search. Shallow forms may ionise in a larger cell. Nothing that this method gives for defects in this film has been checked against measurements. Against six measured amorphous oxides with Sn or Mg, HSE06's gaps were on average 31% too narrow, and HISS's and DD-PBE0's 12 and 15% off (root mean squares). What follows is of the same method in oxides of In, Ga and Zn alone. We found no measured thermodynamic level or formation energy of this defect in an amorphous film, so those and their trends with composition are unchecked. r²SCAN and HSE06 make H a shallow donor in crystalline ZnO, In₂O₃ and β-Ga₂O₃, as H or muonium is observed to be, while DD-PBE0 and HISS put its (+1/−1) level 0.3 eV under β-Ga₂O₃'s conduction edge. In dense amorphous InGaZnO₄ each method makes the lowest H⁺ stabler than the lowest H⁻ up to the conduction edge, in all eight cells, and in HSE06 no neutral atom was stable at any of 58 sites, as measured carriers and muons imply. A hydroxyl beside two trapped electrons, which was searched after that check, is stabler than the cell's lowest H⁺ at the edge in one of them in DD-PBE0 and HISS, and in none in r²SCAN or HSE06. With no bar set, H⁻'s filled level there (at the 50 or so sites where it stood out from the valence band) was on average 27% shallower in HSE06 than a measured state that grows with H but may be OH's, and 3 to 6% deeper in HISS and DD-PBE0. Five of hydrogen's harmonic wavenumbers in crystalline ZnO and In₂O₃ were 5.3% from measured ones in r²SCAN (root mean square, with the stretches' anharmonicity taken out), which just misses our bar of 5%. HSE06's gap of amorphous InGaZnO₄ is 21% under measured ones, and DD-PBE0's and HISS's are 8 to 9% over."], "members": [{"member": "SnO₂, in cells of 156 atoms, cooled at 30 K/ps", "note": "Over 15 of 18 sites, with a standard error of about 0.15.", "r²SCAN": 1.69, "HSE06": 1.6, "DD-PBE0": 1.25, "HISS": 1.21, "HSE06, relaxed": 1.54}, {"member": "Sn:Zn = 2:1, in cells of 152 atoms, cooled at 30 K/ps", "note": "Over 12 of 12 sites, with a standard error of about 0.09.", "r²SCAN": 1.6, "HSE06": 1.47, "DD-PBE0": 1.12, "HISS": 1.04, "HSE06, relaxed": 1.43}, {"member": "Sn:Zn = 1:1, in cells of 155 atoms, cooled at 30 K/ps", "note": "Over 17 of 18 sites, with a standard error of about 0.07.", "r²SCAN": 1.37, "HSE06": 1.24, "DD-PBE0": 0.87, "HISS": 0.82, "HSE06, relaxed": 1.19}, {"member": "Sn:Zn = 1:2, in cells of 154 atoms, cooled at 30 K/ps", "note": "Over 18 of 18 sites, with a standard error of about 0.09. At 1 of those 18 sites it rests on a form that is shallow in r²SCAN, with a filled level over the conduction edge or within 0.3 eV of it, and half or more of such forms ionised in a larger cell of an In–Ga–Zn oxide.", "r²SCAN": 1.12, "HSE06": 0.99, "DD-PBE0": 0.61, "HISS": 0.6, "HSE06, relaxed": 0.94}], "agreement": {"margin": 0.22, "all methods": {"on_each_member's_sign": {"agree": 4, "disagree": 0}, "on_each_pair's_order": {"agree": 3, "disagree": 0, "too_close_to_tell": 3}}, "HSE06 against r²SCAN": {"on_each_member's_sign": {"agree": 4, "disagree": 0}, "on_each_pair's_order": {"agree": 5, "disagree": 0, "too_close_to_tell": 1}, "mean_difference": -0.12, "mean_absolute_difference_as_percent_of_the_mean_size": 8.3, "mean_absolute_difference_in_changes_between_members_as_percent_of_their_mean_size": 6.2}, "DD-PBE0 against r²SCAN": {"on_each_member's_sign": {"agree": 4, "disagree": 0}, "on_each_pair's_order": {"agree": 5, "disagree": 0, "too_close_to_tell": 1}, "mean_difference": -0.483, "mean_absolute_difference_as_percent_of_the_mean_size": 33.4, "mean_absolute_difference_in_changes_between_members_as_percent_of_their_mean_size": 11.9}, "HISS against r²SCAN": {"on_each_member's_sign": {"agree": 4, "disagree": 0}, "on_each_pair's_order": {"agree": 3, "disagree": 0, "too_close_to_tell": 3}, "mean_difference": -0.528, "mean_absolute_difference_as_percent_of_the_mean_size": 36.5, "mean_absolute_difference_in_changes_between_members_as_percent_of_their_mean_size": 13.9}, "HSE06, relaxed against r²SCAN": {"on_each_member's_sign": {"agree": 4, "disagree": 0}, "on_each_pair's_order": {"agree": 5, "disagree": 0, "too_close_to_tell": 1}, "mean_difference": -0.17, "mean_absolute_difference_as_percent_of_the_mean_size": 11.8, "mean_absolute_difference_in_changes_between_members_as_percent_of_their_mean_size": 5.2}}}, {"quantity": "the mean over sites of the energy at charge −1 of the hydroxyl beside trapped electrons, over H⁻'s, in eV", "methods_and_checks": ["Plane-wave PAW DFT, in periodic amorphous cells of 52 to 72 metal atoms that a learned potential quenched and r²SCAN relaxed. r²SCAN found the structures, and the hybrids are single points there. DD-PBE0 has 1/ε∞ of exact exchange, and HISS is a double range-separated hybrid. \"HSE06, relaxed\" is no single point, but has each structure converged again in HSE06. At each charge DFT relaxed starting structures about the site, and for a full shell that stayed there a learned potential proposed more. The lowest form at the site was taken, which needn't be the lowest in the cell. Where hops were searched, it then settled, step by step, into any lower minimum that it reaches with its electrons kept, either over less than 0.2 eV or, if that minimum is no hop away, by a way no higher than its lowest hop. Values are for the settled form unless they say otherwise. H was searched throughout one sphere, of radius 3.5 Å about an O, so its forms lie at different places. At +1 it's a hydroxyl. At −1 it was searched as H⁻ on metal, and separately as a hydroxyl beside two electrons that metals trap within 4.2 Å of the H, and a level takes the lower of those in each method unless it says otherwise. That second search mostly began by drawing two metals together as the O between them made way, or by making room for a lone pair on any Sn, Sb or Ge. It had no learned potential, hops or settling, so how fast its form arises is unknown, and charge 0 wasn't started from it. A formation energy has the Fermi level at the conduction edge, counts O from ½O₂ and H from ½H₂ at rest, and has Kumagai and Oba's correction for a charge's images. A level (q/q′) is the Fermi level at which those charges tie. Levels are counted from the same method's conduction edge in the perfect cell, with its atoms at rest, so a negative one is in the gap and a positive one in the band. A site that has no such form, as one that traps nothing, has no value. Two sites of a cell that give the same values, as where they lead to one form, count once. The methods share their sites, so they can agree on a difference that is only the sites' scatter, and the margin is only about one standard error of a difference. A random sample of defects was repeated, across some tens of amorphous oxides of In or Sn with various other cations. From each method's conduction edge, 136 levels lay on average 0.53 eV higher in r²SCAN than in the RPA with G₀W₀'s edge, and 0.38 higher in HSE06 (20 and 14% of G₀W₀'s gap). DD-PBE0's and HISS's differed from the RPA's by 2 and 4% of it (root mean squares), though their gaps are 19 and 23% wider. None of those was a one-electron level, or that of a hydroxyl's own search. Shallow forms may ionise in a larger cell. Nothing that this method gives for defects in this film has been checked against measurements. Against six measured amorphous oxides with Sn or Mg, HSE06's gaps were on average 31% too narrow, and HISS's and DD-PBE0's 12 and 15% off (root mean squares). What follows is of the same method in oxides of In, Ga and Zn alone. We found no measured thermodynamic level or formation energy of this defect in an amorphous film, so those and their trends with composition are unchecked. r²SCAN and HSE06 make H a shallow donor in crystalline ZnO, In₂O₃ and β-Ga₂O₃, as H or muonium is observed to be, while DD-PBE0 and HISS put its (+1/−1) level 0.3 eV under β-Ga₂O₃'s conduction edge. In dense amorphous InGaZnO₄ each method makes the lowest H⁺ stabler than the lowest H⁻ up to the conduction edge, in all eight cells, and in HSE06 no neutral atom was stable at any of 58 sites, as measured carriers and muons imply. A hydroxyl beside two trapped electrons, which was searched after that check, is stabler than the cell's lowest H⁺ at the edge in one of them in DD-PBE0 and HISS, and in none in r²SCAN or HSE06. With no bar set, H⁻'s filled level there (at the 50 or so sites where it stood out from the valence band) was on average 27% shallower in HSE06 than a measured state that grows with H but may be OH's, and 3 to 6% deeper in HISS and DD-PBE0. Five of hydrogen's harmonic wavenumbers in crystalline ZnO and In₂O₃ were 5.3% from measured ones in r²SCAN (root mean square, with the stretches' anharmonicity taken out), which just misses our bar of 5%. HSE06's gap of amorphous InGaZnO₄ is 21% under measured ones, and DD-PBE0's and HISS's are 8 to 9% over."], "members": [{"member": "SnO₂, in cells of 156 atoms, cooled at 30 K/ps", "note": "Over 13 of 18 sites, with a standard error of about 0.14. At 6 of those 13 sites it rests on a form that is shallow in r²SCAN, with a filled level over the conduction edge or within 0.3 eV of it, and half or more of such forms ionised in a larger cell of an In–Ga–Zn oxide.", "r²SCAN": -1.24, "HSE06": -1.3, "DD-PBE0": -1.28, "HISS": -1.16, "HSE06, relaxed": -1.31}, {"member": "Sn:Zn = 2:1, in cells of 152 atoms, cooled at 30 K/ps", "note": "Over 12 of 12 sites, with a standard error of about 0.18. At 6 of those 12 sites it rests on a form that is shallow in r²SCAN, with a filled level over the conduction edge or within 0.3 eV of it, and half or more of such forms ionised in a larger cell of an In–Ga–Zn oxide.", "r²SCAN": -0.98, "HSE06": -1.02, "DD-PBE0": -1.0, "HISS": -0.83, "HSE06, relaxed": -1.03}, {"member": "Sn:Zn = 1:1, in cells of 155 atoms, cooled at 30 K/ps", "note": "Over 16 of 18 sites, with a standard error of about 0.08. At 7 of those 16 sites it rests on a form that is shallow in r²SCAN, with a filled level over the conduction edge or within 0.3 eV of it, and half or more of such forms ionised in a larger cell of an In–Ga–Zn oxide.", "r²SCAN": -0.76, "HSE06": -0.82, "DD-PBE0": -0.8, "HISS": -0.68, "HSE06, relaxed": -0.82}, {"member": "Sn:Zn = 1:2, in cells of 154 atoms, cooled at 30 K/ps", "note": "Over 15 of 18 sites, with a standard error of about 0.09. At 7 of those 15 sites it rests on a form that is shallow in r²SCAN, with a filled level over the conduction edge or within 0.3 eV of it, and half or more of such forms ionised in a larger cell of an In–Ga–Zn oxide.", "r²SCAN": -0.61, "HSE06": -0.69, "DD-PBE0": -0.68, "HISS": -0.58, "HSE06, relaxed": -0.7}], "agreement": {"margin": 0.25, "all methods": {"on_each_member's_sign": {"agree": 4, "disagree": 0}, "on_each_pair's_order": {"agree": 3, "disagree": 0, "too_close_to_tell": 3}}, "HSE06 against r²SCAN": {"on_each_member's_sign": {"agree": 4, "disagree": 0}, "on_each_pair's_order": {"agree": 4, "disagree": 0, "too_close_to_tell": 2}, "mean_difference": -0.06, "mean_absolute_difference_as_percent_of_the_mean_size": 6.7, "mean_absolute_difference_in_changes_between_members_as_percent_of_their_mean_size": 5.7}, "DD-PBE0 against r²SCAN": {"on_each_member's_sign": {"agree": 4, "disagree": 0}, "on_each_pair's_order": {"agree": 4, "disagree": 0, "too_close_to_tell": 2}, "mean_difference": -0.0425, "mean_absolute_difference_as_percent_of_the_mean_size": 4.7, "mean_absolute_difference_in_changes_between_members_as_percent_of_their_mean_size": 7.1}, "HISS against r²SCAN": {"on_each_member's_sign": {"agree": 4, "disagree": 0}, "on_each_pair's_order": {"agree": 3, "disagree": 0, "too_close_to_tell": 3}, "mean_difference": 0.085, "mean_absolute_difference_as_percent_of_the_mean_size": 9.5, "mean_absolute_difference_in_changes_between_members_as_percent_of_their_mean_size": 17.1}, "HSE06, relaxed against r²SCAN": {"on_each_member's_sign": {"agree": 4, "disagree": 0}, "on_each_pair's_order": {"agree": 4, "disagree": 0, "too_close_to_tell": 2}, "mean_difference": -0.0675, "mean_absolute_difference_as_percent_of_the_mean_size": 7.5, "mean_absolute_difference_in_changes_between_members_as_percent_of_their_mean_size": 6.2}}}, {"quantity": "the mean over sites of the barrier of the lowest hop found at charge +1 (the proton moves to another O), in eV", "methods_and_checks": ["Plane-wave PAW DFT, in periodic amorphous cells of 52 to 72 metal atoms that a learned potential quenched and r²SCAN relaxed. r²SCAN found the structures, and the hybrids are single points there. DD-PBE0 has 1/ε∞ of exact exchange, and HISS is a double range-separated hybrid. \"HSE06, relaxed\" is no single point, but has each structure converged again in HSE06. At each charge DFT relaxed starting structures about the site, and for a full shell that stayed there a learned potential proposed more. The lowest form at the site was taken, which needn't be the lowest in the cell. Where hops were searched, it then settled, step by step, into any lower minimum that it reaches with its electrons kept, either over less than 0.2 eV or, if that minimum is no hop away, by a way no higher than its lowest hop. Values are for the settled form unless they say otherwise. H was searched throughout one sphere, of radius 3.5 Å about an O, so its forms lie at different places. At +1 it's a hydroxyl. At −1 it was searched as H⁻ on metal, and separately as a hydroxyl beside two electrons that metals trap within 4.2 Å of the H, and a level takes the lower of those in each method unless it says otherwise. That second search mostly began by drawing two metals together as the O between them made way, or by making room for a lone pair on any Sn, Sb or Ge. It had no learned potential, hops or settling, so how fast its form arises is unknown, and charge 0 wasn't started from it. A hop moves an O or H by over 1.5 Å to another site, or changes what an H is bonded to. It keeps any trapped electrons at every minimum and saddle on its way, and in r²SCAN has a barrier back of at least 0.15 eV. Its barrier is r²SCAN's highest saddle over the start, with no zero-point energy or correction for images. Where it has several, those within 0.1 eV of that one were tested too, and some lower ones, as where its prefactor is large. Its rate adds the waiting time over any of them that lengthens the wait by a quarter or more in some method. An untested one may still be the slowest. A rate is along that one way, and counts no time in any minimum but the start. A hop's end may fall further. A single hop may be undone, so these aren't the activation energies of diffusion. A hop is a site's lowest of its sort in r²SCAN, even where the defect would sooner ionise. A site has no value where none of that sort was converged, and may have none where its search suggests a lower one, so those that have one needn't be typical. Nor has it one in a method in which the hop is shallow, with a filled level at its start or a counted saddle over the conduction edge or within 0.3 eV of it. Two sites of a cell that give the same values, as where they lead to one form, count once. The methods share their sites, so they can agree on a difference that is only the sites' scatter, and the margin is only about one standard error of a difference. A random sample of defects was repeated, across some tens of amorphous oxides of In or Sn with various other cations. Against the RPA at the same structures, 227 barriers differed by 14% of their mean in r²SCAN, 8% in HSE06, 7% in DD-PBE0 and 18% in HISS (root mean squares). On average r²SCAN's were 7% lower, and HISS's 7% higher. The following tests are of the same methods in amorphous In–Ga–Zn oxides, and not in this film. Converged again in cells eight times as large, in r²SCAN at the lower cutoff, 61 barriers moved by 0.10 eV (root mean square; 12% of their mean), and most where the defect rearranges the film widely. Nine more had saddles whose filled level lay over r²SCAN's conduction edge or within 0.3 eV of it, and at least four of those ionised. Even with their electrons kept at the defect, the nine fell by 25% on average (17% in HSE06 at those structures), and two by over 75%. Nothing that this method gives for defects in this film has been checked against measurements. Against six measured amorphous oxides with Sn or Mg, HSE06's gaps were on average 31% too narrow, and HISS's and DD-PBE0's 12 and 15% off (root mean squares). What follows is of the same method in oxides of In, Ga and Zn alone. We found no measurement of single hops in a film, or of H⁻'s, so only H⁺'s long-range diffusion was tested. For H⁺ in crystalline In₂O₃, HSE06's diffusivity at 450 °C was 6 times the measured one, within our bar of 30 times, but its activation energy was 44% (0.21 eV) too high, which misses our bar of 25%. In amorphous InGaZnO₄, HSE06's diffusivity (a geometric mean of eight cells) was off from four measured ones by a factor of 12 (from the logarithms' root mean square), within the bar of 30, being about 12 times too low at 100 °C and 19 times too high at 400. Its activation energy was 54% (0.44 eV) over the slope through those four, which misses the bar of 25%, and the other methods' were 46 to 68% over. The search was widened after the first comparison, in which HSE06 had a factor of 14 and 61%. The four are from one study, by way of a later paper's figure, of films rich in H whose ratio we took to be 1:1:1, and don't lie on one line: deuterium's slope up to 200 °C is 0.89 eV, and H's from 300 °C is 1.29. In crystalline ZnO, where we set no bar as measured slopes disagree, HSE06's diffusivity at 300 °C was about 85 times two measured ones, which traps may lower. Models of films' anneals and transistors' drift that were built on like calculations have missed their tests against measurements."], "members": [{"member": "SnO₂, in cells of 156 atoms, cooled at 30 K/ps", "note": "Over 13 of 18 sites, with a standard error of about 0.08.", "r²SCAN": 0.5, "HSE06": 0.54, "DD-PBE0": 0.55, "HISS": 0.62, "HSE06, relaxed": 0.54}, {"member": "Sn:Zn = 2:1, in cells of 152 atoms, cooled at 30 K/ps", "note": "Over 11 of 12 sites, with a standard error of about 0.05.", "r²SCAN": 0.6, "HSE06": 0.63, "DD-PBE0": 0.63, "HISS": 0.69}, {"member": "Sn:Zn = 1:1, in cells of 155 atoms, cooled at 30 K/ps", "note": "Over 16 of 18 sites, with a standard error of about 0.06.", "r²SCAN": 0.62, "HSE06": 0.67, "DD-PBE0": 0.68, "HISS": 0.78, "HSE06, relaxed": 0.67}, {"member": "Sn:Zn = 1:2, in cells of 154 atoms, cooled at 30 K/ps", "note": "Over 17 of 18 sites, with a standard error of about 0.07.", "r²SCAN": 0.58, "HSE06": 0.62, "DD-PBE0": 0.63, "HISS": 0.69, "HSE06, relaxed": 0.62}], "agreement": {"margin": 0.11, "all methods": {"on_each_member's_sign": {"agree": 4, "disagree": 0}, "on_each_pair's_order": {"agree": 1, "disagree": 0, "too_close_to_tell": 5}}, "HSE06 against r²SCAN": {"on_each_member's_sign": {"agree": 4, "disagree": 0}, "on_each_pair's_order": {"agree": 1, "disagree": 0, "too_close_to_tell": 5}, "mean_difference": 0.04, "mean_absolute_difference_as_percent_of_the_mean_size": 7.0, "mean_absolute_difference_in_changes_between_members_as_percent_of_their_mean_size": null}, "DD-PBE0 against r²SCAN": {"on_each_member's_sign": {"agree": 4, "disagree": 0}, "on_each_pair's_order": {"agree": 1, "disagree": 0, "too_close_to_tell": 5}, "mean_difference": 0.0475, "mean_absolute_difference_as_percent_of_the_mean_size": 8.3, "mean_absolute_difference_in_changes_between_members_as_percent_of_their_mean_size": null}, "HISS against r²SCAN": {"on_each_member's_sign": {"agree": 4, "disagree": 0}, "on_each_pair's_order": {"agree": 1, "disagree": 0, "too_close_to_tell": 5}, "mean_difference": 0.12, "mean_absolute_difference_as_percent_of_the_mean_size": 20.9, "mean_absolute_difference_in_changes_between_members_as_percent_of_their_mean_size": null}, "HSE06, relaxed against r²SCAN": {"on_each_member's_sign": {"agree": 3, "disagree": 0}, "on_each_pair's_order": {"agree": 1, "disagree": 0, "too_close_to_tell": 2}, "mean_difference": 0.0433, "mean_absolute_difference_as_percent_of_the_mean_size": 7.6, "mean_absolute_difference_in_changes_between_members_as_percent_of_their_mean_size": null}}}, {"quantity": "the mean over sites of log10 of the rate per second of the lowest hop found at charge +1 (the proton moves to another O), at 400 °C", "methods_and_checks": ["Plane-wave PAW DFT, in periodic amorphous cells of 52 to 72 metal atoms that a learned potential quenched and r²SCAN relaxed. r²SCAN found the structures, and the hybrids are single points there. DD-PBE0 has 1/ε∞ of exact exchange, and HISS is a double range-separated hybrid. \"HSE06, relaxed\" is no single point, but has each structure converged again in HSE06. At each charge DFT relaxed starting structures about the site, and for a full shell that stayed there a learned potential proposed more. The lowest form at the site was taken, which needn't be the lowest in the cell. Where hops were searched, it then settled, step by step, into any lower minimum that it reaches with its electrons kept, either over less than 0.2 eV or, if that minimum is no hop away, by a way no higher than its lowest hop. Values are for the settled form unless they say otherwise. H was searched throughout one sphere, of radius 3.5 Å about an O, so its forms lie at different places. At +1 it's a hydroxyl. At −1 it was searched as H⁻ on metal, and separately as a hydroxyl beside two electrons that metals trap within 4.2 Å of the H, and a level takes the lower of those in each method unless it says otherwise. That second search mostly began by drawing two metals together as the O between them made way, or by making room for a lone pair on any Sn, Sb or Ge. It had no learned potential, hops or settling, so how fast its form arises is unknown, and charge 0 wasn't started from it. A hop moves an O or H by over 1.5 Å to another site, or changes what an H is bonded to. It keeps any trapped electrons at every minimum and saddle on its way, and in r²SCAN has a barrier back of at least 0.15 eV. Its barrier is r²SCAN's highest saddle over the start, with no zero-point energy or correction for images. Where it has several, those within 0.1 eV of that one were tested too, and some lower ones, as where its prefactor is large. Its rate adds the waiting time over any of them that lengthens the wait by a quarter or more in some method. An untested one may still be the slowest. A rate is along that one way, and counts no time in any minimum but the start. A hop's end may fall further. A single hop may be undone, so these aren't the activation energies of diffusion. A hop is a site's lowest of its sort in r²SCAN, even where the defect would sooner ionise. A site has no value where none of that sort was converged, and may have none where its search suggests a lower one, so those that have one needn't be typical. Nor has it one in a method in which the hop is shallow, with a filled level at its start or a counted saddle over the conduction edge or within 0.3 eV of it. Rates are from harmonic transition-state theory with quantum modes and no thermal expansion, times Skodje and Truhlar's tunnelling factor for a parabolic barrier. A prefactor is one saddle's rate divided by exp(−barrier/kT), so it includes the zero-point energy, which the barrier leaves out. Every method's rate has r²SCAN's prefactor, in which any other mode within 15 cm⁻¹ of zero counts as 15. Two sites of a cell that give the same values, as where they lead to one form, count once. The methods share their sites, so they can agree on a difference that is only the sites' scatter, and the margin is only about one standard error of a difference. A random sample of defects was repeated, across some tens of amorphous oxides of In or Sn with various other cations. Against the RPA at the same structures, 227 barriers differed by 14% of their mean in r²SCAN, 8% in HSE06, 7% in DD-PBE0 and 18% in HISS (root mean squares). On average r²SCAN's were 7% lower, and HISS's 7% higher. The following tests are of the same methods in amorphous In–Ga–Zn oxides, and not in this film. Converged again in cells eight times as large, in r²SCAN at the lower cutoff, 61 barriers moved by 0.10 eV (root mean square; 12% of their mean), and most where the defect rearranges the film widely. Nine more had saddles whose filled level lay over r²SCAN's conduction edge or within 0.3 eV of it, and at least four of those ionised. Even with their electrons kept at the defect, the nine fell by 25% on average (17% in HSE06 at those structures), and two by over 75%. Nothing that this method gives for defects in this film has been checked against measurements. Against six measured amorphous oxides with Sn or Mg, HSE06's gaps were on average 31% too narrow, and HISS's and DD-PBE0's 12 and 15% off (root mean squares). What follows is of the same method in oxides of In, Ga and Zn alone. We found no measurement of single hops in a film, or of H⁻'s, so only H⁺'s long-range diffusion was tested. For H⁺ in crystalline In₂O₃, HSE06's diffusivity at 450 °C was 6 times the measured one, within our bar of 30 times, but its activation energy was 44% (0.21 eV) too high, which misses our bar of 25%. In amorphous InGaZnO₄, HSE06's diffusivity (a geometric mean of eight cells) was off from four measured ones by a factor of 12 (from the logarithms' root mean square), within the bar of 30, being about 12 times too low at 100 °C and 19 times too high at 400. Its activation energy was 54% (0.44 eV) over the slope through those four, which misses the bar of 25%, and the other methods' were 46 to 68% over. The search was widened after the first comparison, in which HSE06 had a factor of 14 and 61%. The four are from one study, by way of a later paper's figure, of films rich in H whose ratio we took to be 1:1:1, and don't lie on one line: deuterium's slope up to 200 °C is 0.89 eV, and H's from 300 °C is 1.29. In crystalline ZnO, where we set no bar as measured slopes disagree, HSE06's diffusivity at 300 °C was about 85 times two measured ones, which traps may lower. Models of films' anneals and transistors' drift that were built on like calculations have missed their tests against measurements."], "members": [{"member": "SnO₂, in cells of 156 atoms, cooled at 30 K/ps", "note": "Over 13 of 18 sites, with a standard error of about 0.59.", "r²SCAN": 9.4, "HSE06": 9.1, "DD-PBE0": 9.1, "HISS": 8.6, "HSE06, relaxed": 9.1}, {"member": "Sn:Zn = 2:1, in cells of 152 atoms, cooled at 30 K/ps", "note": "Over 11 of 12 sites, with a standard error of about 0.33.", "r²SCAN": 9.1, "HSE06": 9.0, "DD-PBE0": 8.9, "HISS": 8.5}, {"member": "Sn:Zn = 1:1, in cells of 155 atoms, cooled at 30 K/ps", "note": "Over 16 of 18 sites, with a standard error of about 0.43.", "r²SCAN": 9.1, "HSE06": 8.7, "DD-PBE0": 8.6, "HISS": 7.9, "HSE06, relaxed": 8.7}, {"member": "Sn:Zn = 1:2, in cells of 154 atoms, cooled at 30 K/ps", "note": "Over 17 of 18 sites, with a standard error of about 0.46. At 1 of the 18 sites the hop is too fast for the theory in some method, and the mean takes its formula's rate all the same, up to kT/h.", "r²SCAN": 9.3, "HSE06": 9.1, "DD-PBE0": 9.0, "HISS": 8.5, "HSE06, relaxed": 9.1}], "agreement": {"margin": 0.83, "all methods": {"on_each_member's_sign": {"agree": 4, "disagree": 0}, "on_each_pair's_order": {"agree": 0, "disagree": 0, "too_close_to_tell": 6}}, "HSE06 against r²SCAN": {"on_each_member's_sign": {"agree": 4, "disagree": 0}, "on_each_pair's_order": {"agree": 0, "disagree": 0, "too_close_to_tell": 6}, "mean_difference": -0.25, "mean_absolute_difference_as_percent_of_the_mean_size": 2.7, "mean_absolute_difference_in_changes_between_members_as_percent_of_their_mean_size": null}, "DD-PBE0 against r²SCAN": {"on_each_member's_sign": {"agree": 4, "disagree": 0}, "on_each_pair's_order": {"agree": 0, "disagree": 0, "too_close_to_tell": 6}, "mean_difference": -0.325, "mean_absolute_difference_as_percent_of_the_mean_size": 3.5, "mean_absolute_difference_in_changes_between_members_as_percent_of_their_mean_size": null}, "HISS against r²SCAN": {"on_each_member's_sign": {"agree": 4, "disagree": 0}, "on_each_pair's_order": {"agree": 0, "disagree": 0, "too_close_to_tell": 6}, "mean_difference": -0.85, "mean_absolute_difference_as_percent_of_the_mean_size": 9.2, "mean_absolute_difference_in_changes_between_members_as_percent_of_their_mean_size": null}, "HSE06, relaxed against r²SCAN": {"on_each_member's_sign": {"agree": 3, "disagree": 0}, "on_each_pair's_order": {"agree": 0, "disagree": 0, "too_close_to_tell": 3}, "mean_difference": -0.3, "mean_absolute_difference_as_percent_of_the_mean_size": 3.2, "mean_absolute_difference_in_changes_between_members_as_percent_of_their_mean_size": null}}}, {"quantity": "the mean over sites of the barrier of the lowest hop found at charge −1 (from H on metal to a hydroxyl), in eV", "methods_and_checks": ["Plane-wave PAW DFT, in periodic amorphous cells of 52 to 72 metal atoms that a learned potential quenched and r²SCAN relaxed. r²SCAN found the structures, and the hybrids are single points there. DD-PBE0 has 1/ε∞ of exact exchange, and HISS is a double range-separated hybrid. \"HSE06, relaxed\" is no single point, but has each structure converged again in HSE06. At each charge DFT relaxed starting structures about the site, and for a full shell that stayed there a learned potential proposed more. The lowest form at the site was taken, which needn't be the lowest in the cell. Where hops were searched, it then settled, step by step, into any lower minimum that it reaches with its electrons kept, either over less than 0.2 eV or, if that minimum is no hop away, by a way no higher than its lowest hop. Values are for the settled form unless they say otherwise. H was searched throughout one sphere, of radius 3.5 Å about an O, so its forms lie at different places. At +1 it's a hydroxyl. At −1 it was searched as H⁻ on metal, and separately as a hydroxyl beside two electrons that metals trap within 4.2 Å of the H, and a level takes the lower of those in each method unless it says otherwise. That second search mostly began by drawing two metals together as the O between them made way, or by making room for a lone pair on any Sn, Sb or Ge. It had no learned potential, hops or settling, so how fast its form arises is unknown, and charge 0 wasn't started from it. A hop moves an O or H by over 1.5 Å to another site, or changes what an H is bonded to. It keeps any trapped electrons at every minimum and saddle on its way, and in r²SCAN has a barrier back of at least 0.15 eV. Its barrier is r²SCAN's highest saddle over the start, with no zero-point energy or correction for images. Where it has several, those within 0.1 eV of that one were tested too, and some lower ones, as where its prefactor is large. Its rate adds the waiting time over any of them that lengthens the wait by a quarter or more in some method. An untested one may still be the slowest. A rate is along that one way, and counts no time in any minimum but the start. A hop's end may fall further. A single hop may be undone, so these aren't the activation energies of diffusion. A hop is a site's lowest of its sort in r²SCAN, even where the defect would sooner ionise. A site has no value where none of that sort was converged, and may have none where its search suggests a lower one, so those that have one needn't be typical. Nor has it one in a method in which the hop is shallow, with a filled level at its start or a counted saddle over the conduction edge or within 0.3 eV of it. Two sites of a cell that give the same values, as where they lead to one form, count once. The methods share their sites, so they can agree on a difference that is only the sites' scatter, and the margin is only about one standard error of a difference. A random sample of defects was repeated, across some tens of amorphous oxides of In or Sn with various other cations. Against the RPA at the same structures, 227 barriers differed by 14% of their mean in r²SCAN, 8% in HSE06, 7% in DD-PBE0 and 18% in HISS (root mean squares). On average r²SCAN's were 7% lower, and HISS's 7% higher. The following tests are of the same methods in amorphous In–Ga–Zn oxides, and not in this film. Converged again in cells eight times as large, in r²SCAN at the lower cutoff, 61 barriers moved by 0.10 eV (root mean square; 12% of their mean), and most where the defect rearranges the film widely. Nine more had saddles whose filled level lay over r²SCAN's conduction edge or within 0.3 eV of it, and at least four of those ionised. Even with their electrons kept at the defect, the nine fell by 25% on average (17% in HSE06 at those structures), and two by over 75%. Nothing that this method gives for defects in this film has been checked against measurements. Against six measured amorphous oxides with Sn or Mg, HSE06's gaps were on average 31% too narrow, and HISS's and DD-PBE0's 12 and 15% off (root mean squares). What follows is of the same method in oxides of In, Ga and Zn alone. We found no measurement of single hops in a film, or of H⁻'s, so only H⁺'s long-range diffusion was tested. For H⁺ in crystalline In₂O₃, HSE06's diffusivity at 450 °C was 6 times the measured one, within our bar of 30 times, but its activation energy was 44% (0.21 eV) too high, which misses our bar of 25%. In amorphous InGaZnO₄, HSE06's diffusivity (a geometric mean of eight cells) was off from four measured ones by a factor of 12 (from the logarithms' root mean square), within the bar of 30, being about 12 times too low at 100 °C and 19 times too high at 400. Its activation energy was 54% (0.44 eV) over the slope through those four, which misses the bar of 25%, and the other methods' were 46 to 68% over. The search was widened after the first comparison, in which HSE06 had a factor of 14 and 61%. The four are from one study, by way of a later paper's figure, of films rich in H whose ratio we took to be 1:1:1, and don't lie on one line: deuterium's slope up to 200 °C is 0.89 eV, and H's from 300 °C is 1.29. In crystalline ZnO, where we set no bar as measured slopes disagree, HSE06's diffusivity at 300 °C was about 85 times two measured ones, which traps may lower. Models of films' anneals and transistors' drift that were built on like calculations have missed their tests against measurements."], "members": [{"member": "SnO₂, in cells of 156 atoms, cooled at 30 K/ps", "note": "Over 4 of 18 sites, with a standard error of about 0.22. In r²SCAN the defect would probably ionise first at 1 of them, and the hop is shallow at 1 of them, where a larger cell would probably lower its barrier.", "HSE06": 0.73, "DD-PBE0": 0.74, "HISS": 0.83, "HSE06, relaxed": 0.73}, {"member": "Sn:Zn = 1:1, in cells of 155 atoms, cooled at 30 K/ps", "note": "Over 5 of 18 sites, with a standard error of about 0.11. In r²SCAN the defect would probably ionise first at 3 of them, and the hop is shallow at 2 of them, where a larger cell would probably lower its barrier.", "HSE06": 0.78, "DD-PBE0": 0.8, "HISS": 0.93, "HSE06, relaxed": 0.77}, {"member": "Sn:Zn = 1:2, in cells of 154 atoms, cooled at 30 K/ps", "note": "Over 6 of 18 sites, with a standard error of about 0.10. In r²SCAN the defect would probably ionise first at 1 of them.", "r²SCAN": 0.81, "HSE06": 0.86, "DD-PBE0": 0.9, "HISS": 1.08, "HSE06, relaxed": 0.86}], "agreement": {"margin": 0.31, "all methods": {"on_each_member's_sign": {"agree": 3, "disagree": 0}, "on_each_pair's_order": {"agree": 0, "disagree": 0, "too_close_to_tell": 3}}, "DD-PBE0 against HSE06": {"on_each_member's_sign": {"agree": 3, "disagree": 0}, "on_each_pair's_order": {"agree": 0, "disagree": 0, "too_close_to_tell": 3}, "mean_difference": 0.0233, "mean_absolute_difference_as_percent_of_the_mean_size": 3.0, "mean_absolute_difference_in_changes_between_members_as_percent_of_their_mean_size": null}, "HISS against HSE06": {"on_each_member's_sign": {"agree": 3, "disagree": 0}, "on_each_pair's_order": {"agree": 0, "disagree": 0, "too_close_to_tell": 3}, "mean_difference": 0.157, "mean_absolute_difference_as_percent_of_the_mean_size": 19.8, "mean_absolute_difference_in_changes_between_members_as_percent_of_their_mean_size": null}, "HSE06, relaxed against HSE06": {"on_each_member's_sign": {"agree": 3, "disagree": 0}, "on_each_pair's_order": {"agree": 0, "disagree": 0, "too_close_to_tell": 3}, "mean_difference": -0.00333, "mean_absolute_difference_as_percent_of_the_mean_size": 0.4, "mean_absolute_difference_in_changes_between_members_as_percent_of_their_mean_size": null}}}, {"quantity": "the mean over sites of log10 of the rate per second of the lowest hop found at charge −1 (from H on metal to a hydroxyl), at 400 °C", "methods_and_checks": ["Plane-wave PAW DFT, in periodic amorphous cells of 52 to 72 metal atoms that a learned potential quenched and r²SCAN relaxed. r²SCAN found the structures, and the hybrids are single points there. DD-PBE0 has 1/ε∞ of exact exchange, and HISS is a double range-separated hybrid. \"HSE06, relaxed\" is no single point, but has each structure converged again in HSE06. At each charge DFT relaxed starting structures about the site, and for a full shell that stayed there a learned potential proposed more. The lowest form at the site was taken, which needn't be the lowest in the cell. Where hops were searched, it then settled, step by step, into any lower minimum that it reaches with its electrons kept, either over less than 0.2 eV or, if that minimum is no hop away, by a way no higher than its lowest hop. Values are for the settled form unless they say otherwise. H was searched throughout one sphere, of radius 3.5 Å about an O, so its forms lie at different places. At +1 it's a hydroxyl. At −1 it was searched as H⁻ on metal, and separately as a hydroxyl beside two electrons that metals trap within 4.2 Å of the H, and a level takes the lower of those in each method unless it says otherwise. That second search mostly began by drawing two metals together as the O between them made way, or by making room for a lone pair on any Sn, Sb or Ge. It had no learned potential, hops or settling, so how fast its form arises is unknown, and charge 0 wasn't started from it. A hop moves an O or H by over 1.5 Å to another site, or changes what an H is bonded to. It keeps any trapped electrons at every minimum and saddle on its way, and in r²SCAN has a barrier back of at least 0.15 eV. Its barrier is r²SCAN's highest saddle over the start, with no zero-point energy or correction for images. Where it has several, those within 0.1 eV of that one were tested too, and some lower ones, as where its prefactor is large. Its rate adds the waiting time over any of them that lengthens the wait by a quarter or more in some method. An untested one may still be the slowest. A rate is along that one way, and counts no time in any minimum but the start. A hop's end may fall further. A single hop may be undone, so these aren't the activation energies of diffusion. A hop is a site's lowest of its sort in r²SCAN, even where the defect would sooner ionise. A site has no value where none of that sort was converged, and may have none where its search suggests a lower one, so those that have one needn't be typical. Nor has it one in a method in which the hop is shallow, with a filled level at its start or a counted saddle over the conduction edge or within 0.3 eV of it. Rates are from harmonic transition-state theory with quantum modes and no thermal expansion, times Skodje and Truhlar's tunnelling factor for a parabolic barrier. A prefactor is one saddle's rate divided by exp(−barrier/kT), so it includes the zero-point energy, which the barrier leaves out. Every method's rate has r²SCAN's prefactor, in which any other mode within 15 cm⁻¹ of zero counts as 15. Two sites of a cell that give the same values, as where they lead to one form, count once. The methods share their sites, so they can agree on a difference that is only the sites' scatter, and the margin is only about one standard error of a difference. A random sample of defects was repeated, across some tens of amorphous oxides of In or Sn with various other cations. Against the RPA at the same structures, 227 barriers differed by 14% of their mean in r²SCAN, 8% in HSE06, 7% in DD-PBE0 and 18% in HISS (root mean squares). On average r²SCAN's were 7% lower, and HISS's 7% higher. The following tests are of the same methods in amorphous In–Ga–Zn oxides, and not in this film. Converged again in cells eight times as large, in r²SCAN at the lower cutoff, 61 barriers moved by 0.10 eV (root mean square; 12% of their mean), and most where the defect rearranges the film widely. Nine more had saddles whose filled level lay over r²SCAN's conduction edge or within 0.3 eV of it, and at least four of those ionised. Even with their electrons kept at the defect, the nine fell by 25% on average (17% in HSE06 at those structures), and two by over 75%. Nothing that this method gives for defects in this film has been checked against measurements. Against six measured amorphous oxides with Sn or Mg, HSE06's gaps were on average 31% too narrow, and HISS's and DD-PBE0's 12 and 15% off (root mean squares). What follows is of the same method in oxides of In, Ga and Zn alone. We found no measurement of single hops in a film, or of H⁻'s, so only H⁺'s long-range diffusion was tested. For H⁺ in crystalline In₂O₃, HSE06's diffusivity at 450 °C was 6 times the measured one, within our bar of 30 times, but its activation energy was 44% (0.21 eV) too high, which misses our bar of 25%. In amorphous InGaZnO₄, HSE06's diffusivity (a geometric mean of eight cells) was off from four measured ones by a factor of 12 (from the logarithms' root mean square), within the bar of 30, being about 12 times too low at 100 °C and 19 times too high at 400. Its activation energy was 54% (0.44 eV) over the slope through those four, which misses the bar of 25%, and the other methods' were 46 to 68% over. The search was widened after the first comparison, in which HSE06 had a factor of 14 and 61%. The four are from one study, by way of a later paper's figure, of films rich in H whose ratio we took to be 1:1:1, and don't lie on one line: deuterium's slope up to 200 °C is 0.89 eV, and H's from 300 °C is 1.29. In crystalline ZnO, where we set no bar as measured slopes disagree, HSE06's diffusivity at 300 °C was about 85 times two measured ones, which traps may lower. Models of films' anneals and transistors' drift that were built on like calculations have missed their tests against measurements."], "members": [{"member": "SnO₂, in cells of 156 atoms, cooled at 30 K/ps", "note": "Over 4 of 18 sites, with a standard error of about 1.61. In r²SCAN the defect would probably ionise first at 1 of them, and the hop is shallow at 1 of them, where a larger cell would probably lower its barrier.", "HSE06": 8.3, "DD-PBE0": 8.2, "HISS": 7.5, "HSE06, relaxed": 8.3}, {"member": "Sn:Zn = 1:1, in cells of 155 atoms, cooled at 30 K/ps", "note": "Over 5 of 18 sites, with a standard error of about 0.65. In r²SCAN the defect would probably ionise first at 3 of them, and the hop is shallow at 2 of them, where a larger cell would probably lower its barrier.", "HSE06": 7.8, "DD-PBE0": 7.7, "HISS": 6.8, "HSE06, relaxed": 7.9}, {"member": "Sn:Zn = 1:2, in cells of 154 atoms, cooled at 30 K/ps", "note": "Over 6 of 18 sites, with a standard error of about 0.81. In r²SCAN the defect would probably ionise first at 1 of them.", "r²SCAN": 8.1, "HSE06": 7.7, "DD-PBE0": 7.5, "HISS": 6.1, "HSE06, relaxed": 7.7}], "agreement": {"margin": 2.28, "all methods": {"on_each_member's_sign": {"agree": 3, "disagree": 0}, "on_each_pair's_order": {"agree": 0, "disagree": 0, "too_close_to_tell": 3}}, "DD-PBE0 against HSE06": {"on_each_member's_sign": {"agree": 3, "disagree": 0}, "on_each_pair's_order": {"agree": 0, "disagree": 0, "too_close_to_tell": 3}, "mean_difference": -0.133, "mean_absolute_difference_as_percent_of_the_mean_size": 1.7, "mean_absolute_difference_in_changes_between_members_as_percent_of_their_mean_size": null}, "HISS against HSE06": {"on_each_member's_sign": {"agree": 3, "disagree": 0}, "on_each_pair's_order": {"agree": 0, "disagree": 0, "too_close_to_tell": 3}, "mean_difference": -1.13, "mean_absolute_difference_as_percent_of_the_mean_size": 14.3, "mean_absolute_difference_in_changes_between_members_as_percent_of_their_mean_size": null}, "HSE06, relaxed against HSE06": {"on_each_member's_sign": {"agree": 3, "disagree": 0}, "on_each_pair's_order": {"agree": 0, "disagree": 0, "too_close_to_tell": 3}, "mean_difference": 0.0333, "mean_absolute_difference_as_percent_of_the_mean_size": 0.4, "mean_absolute_difference_in_changes_between_members_as_percent_of_their_mean_size": null}}}, {"quantity": "the mean over sites of the barrier of the lowest hop found at charge −1 (H moves among the metals), in eV", "methods_and_checks": ["Plane-wave PAW DFT, in periodic amorphous cells of 52 to 72 metal atoms that a learned potential quenched and r²SCAN relaxed. r²SCAN found the structures, and the hybrids are single points there. DD-PBE0 has 1/ε∞ of exact exchange, and HISS is a double range-separated hybrid. \"HSE06, relaxed\" is no single point, but has each structure converged again in HSE06. At each charge DFT relaxed starting structures about the site, and for a full shell that stayed there a learned potential proposed more. The lowest form at the site was taken, which needn't be the lowest in the cell. Where hops were searched, it then settled, step by step, into any lower minimum that it reaches with its electrons kept, either over less than 0.2 eV or, if that minimum is no hop away, by a way no higher than its lowest hop. Values are for the settled form unless they say otherwise. H was searched throughout one sphere, of radius 3.5 Å about an O, so its forms lie at different places. At +1 it's a hydroxyl. At −1 it was searched as H⁻ on metal, and separately as a hydroxyl beside two electrons that metals trap within 4.2 Å of the H, and a level takes the lower of those in each method unless it says otherwise. That second search mostly began by drawing two metals together as the O between them made way, or by making room for a lone pair on any Sn, Sb or Ge. It had no learned potential, hops or settling, so how fast its form arises is unknown, and charge 0 wasn't started from it. A hop moves an O or H by over 1.5 Å to another site, or changes what an H is bonded to. It keeps any trapped electrons at every minimum and saddle on its way, and in r²SCAN has a barrier back of at least 0.15 eV. Its barrier is r²SCAN's highest saddle over the start, with no zero-point energy or correction for images. Where it has several, those within 0.1 eV of that one were tested too, and some lower ones, as where its prefactor is large. Its rate adds the waiting time over any of them that lengthens the wait by a quarter or more in some method. An untested one may still be the slowest. A rate is along that one way, and counts no time in any minimum but the start. A hop's end may fall further. A single hop may be undone, so these aren't the activation energies of diffusion. A hop is a site's lowest of its sort in r²SCAN, even where the defect would sooner ionise. A site has no value where none of that sort was converged, and may have none where its search suggests a lower one, so those that have one needn't be typical. Nor has it one in a method in which the hop is shallow, with a filled level at its start or a counted saddle over the conduction edge or within 0.3 eV of it. Two sites of a cell that give the same values, as where they lead to one form, count once. The methods share their sites, so they can agree on a difference that is only the sites' scatter, and the margin is only about one standard error of a difference. A random sample of defects was repeated, across some tens of amorphous oxides of In or Sn with various other cations. Against the RPA at the same structures, 227 barriers differed by 14% of their mean in r²SCAN, 8% in HSE06, 7% in DD-PBE0 and 18% in HISS (root mean squares). On average r²SCAN's were 7% lower, and HISS's 7% higher. The following tests are of the same methods in amorphous In–Ga–Zn oxides, and not in this film. Converged again in cells eight times as large, in r²SCAN at the lower cutoff, 61 barriers moved by 0.10 eV (root mean square; 12% of their mean), and most where the defect rearranges the film widely. Nine more had saddles whose filled level lay over r²SCAN's conduction edge or within 0.3 eV of it, and at least four of those ionised. Even with their electrons kept at the defect, the nine fell by 25% on average (17% in HSE06 at those structures), and two by over 75%. Nothing that this method gives for defects in this film has been checked against measurements. Against six measured amorphous oxides with Sn or Mg, HSE06's gaps were on average 31% too narrow, and HISS's and DD-PBE0's 12 and 15% off (root mean squares). What follows is of the same method in oxides of In, Ga and Zn alone. We found no measurement of single hops in a film, or of H⁻'s, so only H⁺'s long-range diffusion was tested. For H⁺ in crystalline In₂O₃, HSE06's diffusivity at 450 °C was 6 times the measured one, within our bar of 30 times, but its activation energy was 44% (0.21 eV) too high, which misses our bar of 25%. In amorphous InGaZnO₄, HSE06's diffusivity (a geometric mean of eight cells) was off from four measured ones by a factor of 12 (from the logarithms' root mean square), within the bar of 30, being about 12 times too low at 100 °C and 19 times too high at 400. Its activation energy was 54% (0.44 eV) over the slope through those four, which misses the bar of 25%, and the other methods' were 46 to 68% over. The search was widened after the first comparison, in which HSE06 had a factor of 14 and 61%. The four are from one study, by way of a later paper's figure, of films rich in H whose ratio we took to be 1:1:1, and don't lie on one line: deuterium's slope up to 200 °C is 0.89 eV, and H's from 300 °C is 1.29. In crystalline ZnO, where we set no bar as measured slopes disagree, HSE06's diffusivity at 300 °C was about 85 times two measured ones, which traps may lower. Models of films' anneals and transistors' drift that were built on like calculations have missed their tests against measurements."], "members": [{"member": "SnO₂, in cells of 156 atoms, cooled at 30 K/ps", "note": "Over 6 of 18 sites, with a standard error of about 0.30. In r²SCAN the defect would probably ionise first at 3 of them.", "r²SCAN": 0.79, "HSE06": 0.8, "DD-PBE0": 0.81, "HISS": 0.89, "HSE06, relaxed": 0.81}, {"member": "Sn:Zn = 2:1, in cells of 152 atoms, cooled at 30 K/ps", "note": "Over 10 of 12 sites, with a standard error of about 0.11. In r²SCAN the defect would probably ionise first at 6 of them, and the hop is shallow at 3 of them, where a larger cell would probably lower its barrier.", "HSE06": 0.78, "DD-PBE0": 0.79, "HISS": 0.87, "HSE06, relaxed": 0.78}, {"member": "Sn:Zn = 1:1, in cells of 155 atoms, cooled at 30 K/ps", "note": "Over 14 of 18 sites, with a standard error of about 0.13. In r²SCAN the defect would probably ionise first at 5 of them.", "r²SCAN": 0.91, "HSE06": 0.96, "DD-PBE0": 0.97, "HISS": 1.08, "HSE06, relaxed": 0.96}, {"member": "Sn:Zn = 1:2, in cells of 154 atoms, cooled at 30 K/ps", "note": "Over 15 of 18 sites, with a standard error of about 0.10. In r²SCAN the defect would probably ionise first at 3 of them.", "r²SCAN": 0.94, "HSE06": 0.97, "DD-PBE0": 0.98, "HISS": 1.07, "HSE06, relaxed": 0.97}], "agreement": {"margin": 0.43, "all methods": {"on_each_member's_sign": {"agree": 4, "disagree": 0}, "on_each_pair's_order": {"agree": 0, "disagree": 0, "too_close_to_tell": 6}}, "DD-PBE0 against HSE06": {"on_each_member's_sign": {"agree": 4, "disagree": 0}, "on_each_pair's_order": {"agree": 0, "disagree": 0, "too_close_to_tell": 6}, "mean_difference": 0.01, "mean_absolute_difference_as_percent_of_the_mean_size": 1.1, "mean_absolute_difference_in_changes_between_members_as_percent_of_their_mean_size": null}, "HISS against HSE06": {"on_each_member's_sign": {"agree": 4, "disagree": 0}, "on_each_pair's_order": {"agree": 0, "disagree": 0, "too_close_to_tell": 6}, "mean_difference": 0.1, "mean_absolute_difference_as_percent_of_the_mean_size": 11.4, "mean_absolute_difference_in_changes_between_members_as_percent_of_their_mean_size": null}, "HSE06, relaxed against HSE06": {"on_each_member's_sign": {"agree": 4, "disagree": 0}, "on_each_pair's_order": {"agree": 0, "disagree": 0, "too_close_to_tell": 6}, "mean_difference": 0.0025, "mean_absolute_difference_as_percent_of_the_mean_size": 0.3, "mean_absolute_difference_in_changes_between_members_as_percent_of_their_mean_size": null}, "r²SCAN against HSE06": {"on_each_member's_sign": {"agree": 3, "disagree": 0}, "on_each_pair's_order": {"agree": 0, "disagree": 0, "too_close_to_tell": 3}, "mean_difference": -0.03, "mean_absolute_difference_as_percent_of_the_mean_size": 3.3, "mean_absolute_difference_in_changes_between_members_as_percent_of_their_mean_size": null}}}, {"quantity": "the mean over sites of log10 of the rate per second of the lowest hop found at charge −1 (H moves among the metals), at 400 °C", "methods_and_checks": ["Plane-wave PAW DFT, in periodic amorphous cells of 52 to 72 metal atoms that a learned potential quenched and r²SCAN relaxed. r²SCAN found the structures, and the hybrids are single points there. DD-PBE0 has 1/ε∞ of exact exchange, and HISS is a double range-separated hybrid. \"HSE06, relaxed\" is no single point, but has each structure converged again in HSE06. At each charge DFT relaxed starting structures about the site, and for a full shell that stayed there a learned potential proposed more. The lowest form at the site was taken, which needn't be the lowest in the cell. Where hops were searched, it then settled, step by step, into any lower minimum that it reaches with its electrons kept, either over less than 0.2 eV or, if that minimum is no hop away, by a way no higher than its lowest hop. Values are for the settled form unless they say otherwise. H was searched throughout one sphere, of radius 3.5 Å about an O, so its forms lie at different places. At +1 it's a hydroxyl. At −1 it was searched as H⁻ on metal, and separately as a hydroxyl beside two electrons that metals trap within 4.2 Å of the H, and a level takes the lower of those in each method unless it says otherwise. That second search mostly began by drawing two metals together as the O between them made way, or by making room for a lone pair on any Sn, Sb or Ge. It had no learned potential, hops or settling, so how fast its form arises is unknown, and charge 0 wasn't started from it. A hop moves an O or H by over 1.5 Å to another site, or changes what an H is bonded to. It keeps any trapped electrons at every minimum and saddle on its way, and in r²SCAN has a barrier back of at least 0.15 eV. Its barrier is r²SCAN's highest saddle over the start, with no zero-point energy or correction for images. Where it has several, those within 0.1 eV of that one were tested too, and some lower ones, as where its prefactor is large. Its rate adds the waiting time over any of them that lengthens the wait by a quarter or more in some method. An untested one may still be the slowest. A rate is along that one way, and counts no time in any minimum but the start. A hop's end may fall further. A single hop may be undone, so these aren't the activation energies of diffusion. A hop is a site's lowest of its sort in r²SCAN, even where the defect would sooner ionise. A site has no value where none of that sort was converged, and may have none where its search suggests a lower one, so those that have one needn't be typical. Nor has it one in a method in which the hop is shallow, with a filled level at its start or a counted saddle over the conduction edge or within 0.3 eV of it. Rates are from harmonic transition-state theory with quantum modes and no thermal expansion, times Skodje and Truhlar's tunnelling factor for a parabolic barrier. A prefactor is one saddle's rate divided by exp(−barrier/kT), so it includes the zero-point energy, which the barrier leaves out. Every method's rate has r²SCAN's prefactor, in which any other mode within 15 cm⁻¹ of zero counts as 15. Two sites of a cell that give the same values, as where they lead to one form, count once. The methods share their sites, so they can agree on a difference that is only the sites' scatter, and the margin is only about one standard error of a difference. A random sample of defects was repeated, across some tens of amorphous oxides of In or Sn with various other cations. Against the RPA at the same structures, 227 barriers differed by 14% of their mean in r²SCAN, 8% in HSE06, 7% in DD-PBE0 and 18% in HISS (root mean squares). On average r²SCAN's were 7% lower, and HISS's 7% higher. The following tests are of the same methods in amorphous In–Ga–Zn oxides, and not in this film. Converged again in cells eight times as large, in r²SCAN at the lower cutoff, 61 barriers moved by 0.10 eV (root mean square; 12% of their mean), and most where the defect rearranges the film widely. Nine more had saddles whose filled level lay over r²SCAN's conduction edge or within 0.3 eV of it, and at least four of those ionised. Even with their electrons kept at the defect, the nine fell by 25% on average (17% in HSE06 at those structures), and two by over 75%. Nothing that this method gives for defects in this film has been checked against measurements. Against six measured amorphous oxides with Sn or Mg, HSE06's gaps were on average 31% too narrow, and HISS's and DD-PBE0's 12 and 15% off (root mean squares). What follows is of the same method in oxides of In, Ga and Zn alone. We found no measurement of single hops in a film, or of H⁻'s, so only H⁺'s long-range diffusion was tested. For H⁺ in crystalline In₂O₃, HSE06's diffusivity at 450 °C was 6 times the measured one, within our bar of 30 times, but its activation energy was 44% (0.21 eV) too high, which misses our bar of 25%. In amorphous InGaZnO₄, HSE06's diffusivity (a geometric mean of eight cells) was off from four measured ones by a factor of 12 (from the logarithms' root mean square), within the bar of 30, being about 12 times too low at 100 °C and 19 times too high at 400. Its activation energy was 54% (0.44 eV) over the slope through those four, which misses the bar of 25%, and the other methods' were 46 to 68% over. The search was widened after the first comparison, in which HSE06 had a factor of 14 and 61%. The four are from one study, by way of a later paper's figure, of films rich in H whose ratio we took to be 1:1:1, and don't lie on one line: deuterium's slope up to 200 °C is 0.89 eV, and H's from 300 °C is 1.29. In crystalline ZnO, where we set no bar as measured slopes disagree, HSE06's diffusivity at 300 °C was about 85 times two measured ones, which traps may lower. Models of films' anneals and transistors' drift that were built on like calculations have missed their tests against measurements."], "members": [{"member": "SnO₂, in cells of 156 atoms, cooled at 30 K/ps", "note": "Over 6 of 18 sites, with a standard error of about 2.15. In r²SCAN the defect would probably ionise first at 3 of them.", "r²SCAN": 6.8, "HSE06": 6.8, "DD-PBE0": 6.7, "HISS": 6.1, "HSE06, relaxed": 6.7}, {"member": "Sn:Zn = 2:1, in cells of 152 atoms, cooled at 30 K/ps", "note": "Over 10 of 12 sites, with a standard error of about 0.59. In r²SCAN the defect would probably ionise first at 6 of them, and the hop is shallow at 3 of them, where a larger cell would probably lower its barrier.", "HSE06": 7.4, "DD-PBE0": 7.3, "HISS": 6.8, "HSE06, relaxed": 7.4}, {"member": "Sn:Zn = 1:1, in cells of 155 atoms, cooled at 30 K/ps", "note": "Over 14 of 18 sites, with a standard error of about 0.87. In r²SCAN the defect would probably ionise first at 5 of them.", "r²SCAN": 6.4, "HSE06": 6.0, "DD-PBE0": 5.9, "HISS": 5.2, "HSE06, relaxed": 6.1}, {"member": "Sn:Zn = 1:2, in cells of 154 atoms, cooled at 30 K/ps", "note": "Over 15 of 18 sites, with a standard error of about 0.78. In r²SCAN the defect would probably ionise first at 3 of them.", "r²SCAN": 6.3, "HSE06": 6.0, "DD-PBE0": 6.0, "HISS": 5.3, "HSE06, relaxed": 6.0}], "agreement": {"margin": 3.04, "all methods": {"on_each_member's_sign": {"agree": 4, "disagree": 0}, "on_each_pair's_order": {"agree": 0, "disagree": 0, "too_close_to_tell": 6}}, "DD-PBE0 against HSE06": {"on_each_member's_sign": {"agree": 4, "disagree": 0}, "on_each_pair's_order": {"agree": 0, "disagree": 0, "too_close_to_tell": 6}, "mean_difference": -0.075, "mean_absolute_difference_as_percent_of_the_mean_size": 1.1, "mean_absolute_difference_in_changes_between_members_as_percent_of_their_mean_size": null}, "HISS against HSE06": {"on_each_member's_sign": {"agree": 4, "disagree": 0}, "on_each_pair's_order": {"agree": 0, "disagree": 0, "too_close_to_tell": 6}, "mean_difference": -0.7, "mean_absolute_difference_as_percent_of_the_mean_size": 10.7, "mean_absolute_difference_in_changes_between_members_as_percent_of_their_mean_size": null}, "HSE06, relaxed against HSE06": {"on_each_member's_sign": {"agree": 4, "disagree": 0}, "on_each_pair's_order": {"agree": 0, "disagree": 0, "too_close_to_tell": 6}, "mean_difference": 0.0, "mean_absolute_difference_as_percent_of_the_mean_size": 0.8, "mean_absolute_difference_in_changes_between_members_as_percent_of_their_mean_size": null}, "r²SCAN against HSE06": {"on_each_member's_sign": {"agree": 3, "disagree": 0}, "on_each_pair's_order": {"agree": 0, "disagree": 0, "too_close_to_tell": 3}, "mean_difference": 0.233, "mean_absolute_difference_as_percent_of_the_mean_size": 3.7, "mean_absolute_difference_in_changes_between_members_as_percent_of_their_mean_size": null}}}]}